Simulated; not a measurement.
{"material": "P in Rh at 800 K", "family": "solutes at the grain boundaries of liners, plugs and other chip metals", "design": {"metal": "Rh", "solute": "P", "kelvin": 800}, "subject": "A solute's segregation to high-angle grain boundaries of a metal", "method": "The DFT code: r²SCAN with PAW at 420 eV and Gaussian smearing of 0.2 eV, extrapolated to none, with spin where the host is Co, and a starting spin on solutes that may keep one. One solute lies in a crystal of 96 to 128 atoms, or at one of three high-angle boundaries in a periodic bicrystal of 80 to 112. The learned potential PET-OMat (or PET-MAD, for Ti, and for O and F in Co, Mo and W) picks up to four sites at each, and DFT relaxes them. The boundaries' widths, the harmonic vibrations and the thermal expansion come from such a potential. White and Coghlan's isotherm combines the sites. Each energy is corrected, from DFT's stress, for the strain that the cell would release if the grain could swell or the boundary widen. The boundary's stiffness is the potential's.", "check_against_measurements": {"summary": "No usable free energy of one solute was found measured in any of these metals, so the checks are on others. On fourteen pairs in Cu, Ni, Al, Pt and Nb, the change between two solutes was 0.28 eV off, against 0.46 for predicting no change, and on ten in Fe it was 0.55 against 0.35, mostly since P and S were 1.1 and 0.7 eV too strong, with nearly every large change in the right direction. The measured values were about 0.6 of ours, so the error grows with the strength. Four pairs in hcp metals were checked, which is too few for a verdict. Ca and Y in Mg (−0.37 and −0.25 eV) were near the −0.32 and −0.27 that we derived from single boundaries' profiles (Mouhib 2024, whose own value from the peak is about −0.16, and Robson 2016). Co and Cr in Zr were too strong by 1.2 and 0.5 eV, against tracer diffusion's −0.07 and 0 (Corvalán Moya 2007), and the cause is unchecked. In an as-grown Ru film, which needn't be at equilibrium, one impurity that segregates in our calculation wasn't enriched at the boundaries (Wang and co-workers). Nothing checks the deepest site or the added volume, and the clean boundaries' energies, which the reports print, failed a check against hot metals, by threefold in W and Mo.", "properties": {"free energy of segregation to the boundaries": {"bar": "unchecked", "least_change_taken_as_resolved": "0.7 eV"}}, "failed": {"a clean boundary's energy": "an error in a change of 0.60 in the logarithm, against a bar of 0.30 and 0.50 for predicting no change"}}, "limits": "Three ordered boundaries stand for a polycrystal's. The sites fill independently, so solutes neither attract nor repel one another, beyond their own images 5 to 10 Å away. Whether the solute would dissolve or precipitate isn't tested. A site is set aside if the boundary rebuilds around it and stays so without the solute. In the small cell one grain can slide about 1 Å towards a solute. Such sites are kept, and their number is rough. A solute with no preference comes out near −0.05 eV, since the sites that are counted can make several monolayers. The boundaries in Ti, hcp Co and Au include twins or other boundaries of low energy, since some that are more general rebuild in the potential. r²SCAN in the DFT code gives hcp Co a fault of −75 mJ/m², against a measured 27 (Korner 1983), and magnetises Pd, which is held nonmagnetic here. The causes are unchecked. A solute with spin starts from one state in each cell, and no lower one is sought. In test cells of non-magnetic metals, of which only Cu's had a grain boundary, other starts lowered none by more than 0.13 eV, except Co in Au (0.7 eV). At the twist boundaries of Ti and hcp Co, the k-mesh lacks some of the cell's symmetry along its long axis, which the DFT code may warn of. The effect wasn't measured.", "values": [{"property": "volume that one dissolved atom adds", "value": -1.779, "unit": "Å³"}, {"property": "free energy of segregation to the boundaries", "value": -1.445, "unit": "eV"}, {"property": "segregation energy at the deepest site that was calculated", "value": -1.975, "unit": "eV"}], "free_energy_of_segregation_eV_by_kelvin": {"400": -1.639, "500": -1.59, "600": -1.541, "700": -1.492, "800": -1.445, "900": -1.399}, "report": "Rh is fcc here, with a = 3.800 Å and a bulk modulus of 282 GPa.\nIn the grain, P (in place of one Rh, 12 neighbours at 2.66 Å and the next at 3.80) changes the volume by -1.78 Å³, or -13% of one Rh atom's. The learned potential PET-OMat relaxed that cell, and r²SCAN's forces on it were too small to ask for a further step.\nThe energy to move one P from the grain to each site, without vibrations, so that a negative one attracts it. The learned potential PET-OMat picked and first relaxed these sites, and r²SCAN in the DFT code relaxed them further wherever its forces asked for that. A site's number names a place in that clean boundary, and is the same for every solute in this metal. Its count can take in other sites that are nearly alike.\n  Σ5(210) tilt, clean 1.48 J/m² at 0 K:\n    -1.98 eV, counted as 6.2 sites/nm² (interstitial, 7 neighbours at 2.22–2.42 Å and the next at 2.81)\n    -1.84 eV, counted as 6.2 sites/nm² (in place of one Rh, 0.3 Å from site 1, with like sites only 2.37 Å apart, 9 neighbours at 2.24–2.88 Å and the next at 3.21)\n    -1.82 eV, counted as 6.2 sites/nm² (in place of one Rh, 0.3 Å from site 1, with like sites only 2.37 Å apart, 9 neighbours at 2.24–2.88 Å and the next at 3.23)\n  Σ9(221) tilt, clean 1.19 J/m² at 0 K:\n    -1.84 eV, counted as 9.2 sites/nm² (interstitial, with like sites only 2.69 Å apart, 8 neighbours at 2.19–2.55 Å and the next at 3.38)\n    -1.18 eV, counted as 9.2 sites/nm² (in place of one Rh, 0.1 Å from site 1, with like sites only 2.69 Å apart, 10 neighbours at 2.27–2.76 Å and the next at 3.68)\n  Σ5(100) twist, clean 1.22 J/m² at 0 K:\n    -1.49 eV, counted as 11.1 sites/nm² (interstitial, with like sites only 2.57 Å apart, 10 neighbours at 2.24–3.01 Å and the next at 3.97)\n    -1.37 eV, counted as 22.2 sites/nm² (in place of one Rh, 0.3 Å from site 1, with like sites only 2.46 Å apart, 9 neighbours at 2.25–2.78 Å and the next at 3.20)\nTo the three boundaries together, at 800 K and a quarter of a monolayer, the free energy of segregation is -1.44 eV. It would be -1.81 without the vibrations and thermal expansion, which are the learned potential's, on the structures that it relaxed.", "cells": [{"cell": "clean grain", "k_mesh": [6, 6, 6], "energy_eV": -692849.3279165209, "stress_GPa": [[-0.2297, 0.0, -0.0], [0.0, -0.2297, 0.0], [-0.0, 0.0, -0.2297]], "total_site_moment_bohr_magnetons": 0.0, "start_made_by": "the ideal lattice", "start_angstrom": {"symbols": ["Rh", "Rh", "Rh", "Rh", "Rh", "Rh", "Rh", "Rh", "Rh", "Rh", "Rh", "Rh", "Rh", "Rh", "Rh", "Rh", "Rh", "Rh", "Rh", "Rh", "Rh", "Rh", "Rh", "Rh", "Rh", "Rh", "Rh", "Rh", "Rh", "Rh", "Rh", "Rh", "Rh", "Rh", "Rh", "Rh", "Rh", "Rh", "Rh", "Rh", "Rh", "Rh", "Rh", "Rh", "Rh", "Rh", "Rh", "Rh", "Rh", "Rh", "Rh", "Rh", "Rh", "Rh", "Rh", "Rh", "Rh", "Rh", "Rh", "Rh", "Rh", "Rh", "Rh", "Rh", "Rh", "Rh", "Rh", "Rh", "Rh", "Rh", "Rh", "Rh", "Rh", "Rh", "Rh", "Rh", "Rh", "Rh", "Rh", "Rh", "Rh", "Rh", "Rh", "Rh", "Rh", "Rh", "Rh", "Rh", "Rh", "Rh", "Rh", "Rh", "Rh", "Rh", "Rh", "Rh", "Rh", "Rh", "Rh", "Rh", "Rh", "Rh", "Rh", "Rh", "Rh", "Rh", "Rh", "Rh"], "cell": [[11.3991, 0.0, 0.0], [0.0, 11.3991, 0.0], [0.0, 0.0, 11.3991]], "positions": [[0.0, 0.0, 0.0], [0.0, 1.89985, 1.89985], [1.89985, 0.0, 1.89985], [1.89985, 1.89985, 0.0], [0.0, 0.0, 3.7997], [0.0, 1.89985, 5.69955], [1.89985, 0.0, 5.69955], [1.89985, 1.89985, 3.7997], [0.0, 0.0, 7.5994], [0.0, 1.89985, 9.49925], [1.89985, 0.0, 9.49925], [1.89985, 1.89985, 7.5994], [0.0, 3.7997, 0.0], [0.0, 5.69955, 1.89985], [1.89985, 3.7997, 1.89985], [1.89985, 5.69955, 0.0], [0.0, 3.7997, 3.7997], [0.0, 5.69955, 5.69955], [1.89985, 3.7997, 5.69955], [1.89985, 5.69955, 3.7997], [0.0, 3.7997, 7.5994], [0.0, 5.69955, 9.49925], [1.89985, 3.7997, 9.49925], [1.89985, 5.69955, 7.5994], [0.0, 7.5994, 0.0], [0.0, 9.49925, 1.89985], [1.89985, 7.5994, 1.89985], [1.89985, 9.49925, 0.0], [0.0, 7.5994, 3.7997], [0.0, 9.49925, 5.69955], [1.89985, 7.5994, 5.69955], [1.89985, 9.49925, 3.7997], [0.0, 7.5994, 7.5994], [0.0, 9.49925, 9.49925], [1.89985, 7.5994, 9.49925], [1.89985, 9.49925, 7.5994], [3.7997, 0.0, 0.0], [3.7997, 1.89985, 1.89985], [5.69955, 0.0, 1.89985], [5.69955, 1.89985, 0.0], [3.7997, 0.0, 3.7997], [3.7997, 1.89985, 5.69955], [5.69955, 0.0, 5.69955], [5.69955, 1.89985, 3.7997], [3.7997, 0.0, 7.5994], [3.7997, 1.89985, 9.49925], [5.69955, 0.0, 9.49925], [5.69955, 1.89985, 7.5994], [3.7997, 3.7997, 0.0], [3.7997, 5.69955, 1.89985], [5.69955, 3.7997, 1.89985], [5.69955, 5.69955, 0.0], [3.7997, 3.7997, 3.7997], [3.7997, 5.69955, 5.69955], [5.69955, 3.7997, 5.69955], [5.69955, 5.69955, 3.7997], [3.7997, 3.7997, 7.5994], [3.7997, 5.69955, 9.49925], [5.69955, 3.7997, 9.49925], [5.69955, 5.69955, 7.5994], [3.7997, 7.5994, 0.0], [3.7997, 9.49925, 1.89985], [5.69955, 7.5994, 1.89985], [5.69955, 9.49925, 0.0], [3.7997, 7.5994, 3.7997], [3.7997, 9.49925, 5.69955], [5.69955, 7.5994, 5.69955], [5.69955, 9.49925, 3.7997], [3.7997, 7.5994, 7.5994], [3.7997, 9.49925, 9.49925], [5.69955, 7.5994, 9.49925], [5.69955, 9.49925, 7.5994], [7.5994, 0.0, 0.0], [7.5994, 1.89985, 1.89985], [9.49925, 0.0, 1.89985], [9.49925, 1.89985, 0.0], [7.5994, 0.0, 3.7997], [7.5994, 1.89985, 5.69955], [9.49925, 0.0, 5.69955], [9.49925, 1.89985, 3.7997], [7.5994, 0.0, 7.5994], [7.5994, 1.89985, 9.49925], [9.49925, 0.0, 9.49925], [9.49925, 1.89985, 7.5994], [7.5994, 3.7997, 0.0], [7.5994, 5.69955, 1.89985], [9.49925, 3.7997, 1.89985], [9.49925, 5.69955, 0.0], [7.5994, 3.7997, 3.7997], [7.5994, 5.69955, 5.69955], [9.49925, 3.7997, 5.69955], [9.49925, 5.69955, 3.7997], [7.5994, 3.7997, 7.5994], [7.5994, 5.69955, 9.49925], [9.49925, 3.7997, 9.49925], [9.49925, 5.69955, 7.5994], [7.5994, 7.5994, 0.0], [7.5994, 9.49925, 1.89985], [9.49925, 7.5994, 1.89985], [9.49925, 9.49925, 0.0], [7.5994, 7.5994, 3.7997], [7.5994, 9.49925, 5.69955], [9.49925, 7.5994, 5.69955], [9.49925, 9.49925, 3.7997], [7.5994, 7.5994, 7.5994], [7.5994, 9.49925, 9.49925], [9.49925, 7.5994, 9.49925], [9.49925, 9.49925, 7.5994]]}, "relaxed_by_dft_angstrom": {"symbols": ["Rh", "Rh", "Rh", "Rh", "Rh", "Rh", "Rh", "Rh", "Rh", "Rh", "Rh", "Rh", "Rh", "Rh", "Rh", "Rh", "Rh", "Rh", "Rh", "Rh", "Rh", "Rh", "Rh", "Rh", "Rh", "Rh", "Rh", "Rh", "Rh", "Rh", "Rh", "Rh", "Rh", "Rh", "Rh", "Rh", "Rh", "Rh", "Rh", "Rh", "Rh", "Rh", "Rh", "Rh", "Rh", "Rh", "Rh", "Rh", "Rh", "Rh", "Rh", "Rh", "Rh", "Rh", "Rh", "Rh", "Rh", "Rh", "Rh", "Rh", "Rh", "Rh", "Rh", "Rh", "Rh", "Rh", "Rh", "Rh", "Rh", "Rh", "Rh", "Rh", "Rh", "Rh", "Rh", "Rh", "Rh", "Rh", "Rh", "Rh", "Rh", "Rh", "Rh", "Rh", "Rh", "Rh", "Rh", "Rh", "Rh", "Rh", "Rh", "Rh", "Rh", "Rh", "Rh", "Rh", "Rh", "Rh", "Rh", "Rh", "Rh", "Rh", "Rh", "Rh", "Rh", "Rh", "Rh", "Rh"], "cell": [[11.3991, 0.0, 0.0], [0.0, 11.3991, 0.0], [0.0, 0.0, 11.3991]], "positions": [[-0.0, -0.0, -0.0], [-0.0, 1.89985, 1.89985], [1.89985, -0.0, 1.89985], [1.89985, 1.89985, -0.0], [-0.0, -0.0, 3.7997], [-0.0, 1.89985, 5.69955], [1.89985, -0.0, 5.69955], [1.89985, 1.89985, 3.7997], [-0.0, -0.0, 7.5994], [-0.0, 1.89985, 9.49925], [1.89985, -0.0, 9.49925], [1.89985, 1.89985, 7.5994], [-0.0, 3.7997, -0.0], [-0.0, 5.69955, 1.89985], [1.89985, 3.7997, 1.89985], [1.89985, 5.69955, -0.0], [-0.0, 3.7997, 3.7997], [-0.0, 5.69955, 5.69955], [1.89985, 3.7997, 5.69955], [1.89985, 5.69955, 3.7997], [-0.0, 3.7997, 7.5994], [-0.0, 5.69955, 9.49925], [1.89985, 3.7997, 9.49925], [1.89985, 5.69955, 7.5994], [-0.0, 7.5994, -0.0], [-0.0, 9.49925, 1.89985], [1.89985, 7.5994, 1.89985], [1.89985, 9.49925, -0.0], [-0.0, 7.5994, 3.7997], [-0.0, 9.49925, 5.69955], [1.89985, 7.5994, 5.69955], [1.89985, 9.49925, 3.7997], [-0.0, 7.5994, 7.5994], [-0.0, 9.49925, 9.49925], [1.89985, 7.5994, 9.49925], [1.89985, 9.49925, 7.5994], [3.7997, -0.0, -0.0], [3.7997, 1.89985, 1.89985], [5.69955, -0.0, 1.89985], [5.69955, 1.89985, -0.0], [3.7997, -0.0, 3.7997], [3.7997, 1.89985, 5.69955], [5.69955, -0.0, 5.69955], [5.69955, 1.89985, 3.7997], [3.7997, -0.0, 7.5994], [3.7997, 1.89985, 9.49925], [5.69955, -0.0, 9.49925], [5.69955, 1.89985, 7.5994], [3.7997, 3.7997, -0.0], [3.7997, 5.69955, 1.89985], [5.69955, 3.7997, 1.89985], [5.69955, 5.69955, -0.0], [3.7997, 3.7997, 3.7997], [3.7997, 5.69955, 5.69955], [5.69955, 3.7997, 5.69955], [5.69955, 5.69955, 3.7997], [3.7997, 3.7997, 7.5994], [3.7997, 5.69955, 9.49925], [5.69955, 3.7997, 9.49925], [5.69955, 5.69955, 7.5994], [3.7997, 7.5994, -0.0], [3.7997, 9.49925, 1.89985], [5.69955, 7.5994, 1.89985], [5.69955, 9.49925, -0.0], [3.7997, 7.5994, 3.7997], [3.7997, 9.49925, 5.69955], [5.69955, 7.5994, 5.69955], [5.69955, 9.49925, 3.7997], [3.7997, 7.5994, 7.5994], [3.7997, 9.49925, 9.49925], [5.69955, 7.5994, 9.49925], [5.69955, 9.49925, 7.5994], [7.5994, -0.0, -0.0], [7.5994, 1.89985, 1.89985], [9.49925, -0.0, 1.89985], [9.49925, 1.89985, -0.0], [7.5994, -0.0, 3.7997], [7.5994, 1.89985, 5.69955], [9.49925, -0.0, 5.69955], [9.49925, 1.89985, 3.7997], [7.5994, -0.0, 7.5994], [7.5994, 1.89985, 9.49925], [9.49925, -0.0, 9.49925], [9.49925, 1.89985, 7.5994], [7.5994, 3.7997, -0.0], [7.5994, 5.69955, 1.89985], [9.49925, 3.7997, 1.89985], [9.49925, 5.69955, -0.0], [7.5994, 3.7997, 3.7997], [7.5994, 5.69955, 5.69955], [9.49925, 3.7997, 5.69955], [9.49925, 5.69955, 3.7997], [7.5994, 3.7997, 7.5994], [7.5994, 5.69955, 9.49925], [9.49925, 3.7997, 9.49925], [9.49925, 5.69955, 7.5994], [7.5994, 7.5994, -0.0], [7.5994, 9.49925, 1.89985], [9.49925, 7.5994, 1.89985], [9.49925, 9.49925, -0.0], [7.5994, 7.5994, 3.7997], [7.5994, 9.49925, 5.69955], [9.49925, 7.5994, 5.69955], [9.49925, 9.49925, 3.7997], [7.5994, 7.5994, 7.5994], [7.5994, 9.49925, 9.49925], [9.49925, 7.5994, 9.49925], [9.49925, 9.49925, 7.5994]]}}, {"cell": "grain with one P", "site": "in place of one Rh, 12 neighbours at 2.66 Å and the next at 3.80", "energy_from_the_grain_eV": 0.0, "k_mesh": [6, 6, 6], "energy_eV": -687193.5819224747, "stress_GPa": [[0.1092, 0.0, 0.0], [0.0, 0.1092, -0.0], [0.0, -0.0, 0.1092]], "total_site_moment_bohr_magnetons": 0.0, "start_made_by": "relaxation in the learned potential PET-OMat", "start_angstrom": {"symbols": ["P", "Rh", "Rh", "Rh", "Rh", "Rh", "Rh", "Rh", "Rh", "Rh", "Rh", "Rh", "Rh", "Rh", "Rh", "Rh", "Rh", "Rh", "Rh", "Rh", "Rh", "Rh", "Rh", "Rh", "Rh", "Rh", "Rh", "Rh", "Rh", "Rh", "Rh", "Rh", "Rh", "Rh", "Rh", "Rh", "Rh", "Rh", "Rh", "Rh", "Rh", "Rh", "Rh", "Rh", "Rh", "Rh", "Rh", "Rh", "Rh", "Rh", "Rh", "Rh", "Rh", "Rh", "Rh", "Rh", "Rh", "Rh", "Rh", "Rh", "Rh", "Rh", "Rh", "Rh", "Rh", "Rh", "Rh", "Rh", "Rh", "Rh", "Rh", "Rh", "Rh", "Rh", "Rh", "Rh", "Rh", "Rh", "Rh", "Rh", "Rh", "Rh", "Rh", "Rh", "Rh", "Rh", "Rh", "Rh", "Rh", "Rh", "Rh", "Rh", "Rh", "Rh", "Rh", "Rh", "Rh", "Rh", "Rh", "Rh", "Rh", "Rh", "Rh", "Rh", "Rh", "Rh", "Rh", "Rh"], "cell": [[11.3991, 0.0, 0.0], [0.0, 11.3991, 0.0], [0.0, 0.0, 11.3991]], "positions": [[0.001143, 0.002503, 0.005776], [0.001143, 1.884124, 1.887397], [1.882764, 0.002503, 1.887397], [1.882764, 1.884124, 0.005776], [0.001143, 0.002503, 3.810659], [0.001143, 1.903409, 5.705326], [1.902049, 0.002503, 5.705326], [1.900903, 1.902264, 3.803074], [0.001143, 0.002503, 7.599992], [0.001143, 1.884124, 9.523255], [1.882764, 0.002503, 9.523255], [1.900903, 1.902264, 7.607577], [0.001143, 3.807387, 0.005776], [0.001143, 5.702053, 1.906681], [1.900903, 3.799802, 1.905536], [1.902049, 5.702053, 0.005776], [0.001143, 3.803787, 3.807059], [0.001143, 5.702053, 5.705326], [1.903484, 3.802348, 5.705326], [1.903484, 5.702053, 3.80562], [0.001143, 3.803787, 7.603592], [0.001143, 5.702053, 9.50397], [1.900903, 3.799802, 9.505115], [1.903484, 5.702053, 7.605031], [0.001143, 7.59672, 0.005776], [0.001143, 9.519982, 1.887397], [1.900903, 7.604305, 1.905536], [1.882764, 9.519982, 0.005776], [0.001143, 7.60032, 3.807059], [0.001143, 9.500697, 5.705326], [1.903484, 7.601759, 5.705326], [1.900903, 9.501843, 3.803074], [0.001143, 7.60032, 7.603592], [0.001143, 9.519982, 9.523255], [1.900903, 7.604305, 9.505115], [1.900903, 9.501843, 7.607577], [3.806027, 0.002503, 0.005776], [3.798442, 1.902264, 1.905536], [5.700693, 0.002503, 1.906681], [5.700693, 1.903409, 0.005776], [3.802426, 0.002503, 3.807059], [3.800988, 1.904844, 5.705326], [5.700693, 0.002503, 5.705326], [5.700693, 1.904844, 3.80562], [3.802426, 0.002503, 7.603592], [3.798442, 1.902264, 9.505115], [5.700693, 0.002503, 9.50397], [5.700693, 1.904844, 7.605031], [3.802426, 3.803787, 0.005776], [3.800988, 5.702053, 1.908116], [5.700693, 3.802348, 1.908116], [5.700693, 5.702053, 0.005776], [3.799352, 3.800713, 3.803985], [3.801898, 5.702053, 5.705326], [5.700693, 3.803259, 5.705326], [5.700693, 5.702053, 3.806531], [3.799352, 3.800713, 7.606666], [3.800988, 5.702053, 9.502535], [5.700693, 3.802348, 9.502535], [5.700693, 5.702053, 7.60412], [3.802426, 7.60032, 0.005776], [3.798442, 9.501843, 1.905536], [5.700693, 7.601759, 1.908116], [5.700693, 9.500697, 0.005776], [3.799352, 7.603394, 3.803985], [3.800988, 9.499263, 5.705326], [5.700693, 7.600848, 5.705326], [5.700693, 9.499263, 3.80562], [3.799352, 7.603394, 7.606666], [3.798442, 9.501843, 9.505115], [5.700693, 7.601759, 9.502535], [5.700693, 9.499263, 7.605031], [7.595359, 0.002503, 0.005776], [7.602944, 1.902264, 1.905536], [9.518622, 0.002503, 1.887397], [9.518622, 1.884124, 0.005776], [7.59896, 0.002503, 3.807059], [7.600398, 1.904844, 5.705326], [9.499337, 0.002503, 5.705326], [9.500483, 1.902264, 3.803074], [7.59896, 0.002503, 7.603592], [7.602944, 1.902264, 9.505115], [9.518622, 0.002503, 9.523255], [9.500483, 1.902264, 7.607577], [7.59896, 3.803787, 0.005776], [7.600398, 5.702053, 1.908116], [9.500483, 3.799802, 1.905536], [9.499337, 5.702053, 0.005776], [7.602034, 3.800713, 3.803985], [7.599488, 5.702053, 5.705326], [9.497902, 3.802348, 5.705326], [9.497902, 5.702053, 3.80562], [7.602034, 3.800713, 7.606666], [7.600398, 5.702053, 9.502535], [9.500483, 3.799802, 9.505115], [9.497902, 5.702053, 7.605031], [7.59896, 7.60032, 0.005776], [7.602944, 9.501843, 1.905536], [9.500483, 7.604305, 1.905536], [9.518622, 9.519982, 0.005776], [7.602034, 7.603394, 3.803985], [7.600398, 9.499263, 5.705326], [9.497902, 7.601759, 5.705326], [9.500483, 9.501843, 3.803074], [7.602034, 7.603394, 7.606666], [7.602944, 9.501843, 9.505115], [9.500483, 7.604305, 9.505115], [9.500483, 9.501843, 7.607577]]}, "relaxed_by_dft_angstrom": {"symbols": ["P", "Rh", "Rh", "Rh", "Rh", "Rh", "Rh", "Rh", "Rh", "Rh", "Rh", "Rh", "Rh", "Rh", "Rh", "Rh", "Rh", "Rh", "Rh", "Rh", "Rh", "Rh", "Rh", "Rh", "Rh", "Rh", "Rh", "Rh", "Rh", "Rh", "Rh", "Rh", "Rh", "Rh", "Rh", "Rh", "Rh", "Rh", "Rh", "Rh", "Rh", "Rh", "Rh", "Rh", "Rh", "Rh", "Rh", "Rh", "Rh", "Rh", "Rh", "Rh", "Rh", "Rh", "Rh", "Rh", "Rh", "Rh", "Rh", "Rh", "Rh", "Rh", "Rh", "Rh", "Rh", "Rh", "Rh", "Rh", "Rh", "Rh", "Rh", "Rh", "Rh", "Rh", "Rh", "Rh", "Rh", "Rh", "Rh", "Rh", "Rh", "Rh", "Rh", "Rh", "Rh", "Rh", "Rh", "Rh", "Rh", "Rh", "Rh", "Rh", "Rh", "Rh", "Rh", "Rh", "Rh", "Rh", "Rh", "Rh", "Rh", "Rh", "Rh", "Rh", "Rh", "Rh", "Rh", "Rh"], "cell": [[11.3991, 0.0, 0.0], [0.0, 11.3991, 0.0], [0.0, 0.0, 11.3991]], "positions": [[0.001143, 0.002503, 0.005776], [0.001143, 1.884124, 1.887397], [1.882764, 0.002503, 1.887397], [1.882764, 1.884124, 0.005776], [0.001143, 0.002503, 3.810659], [0.001143, 1.903409, 5.705326], [1.902049, 0.002503, 5.705326], [1.900903, 1.902264, 3.803074], [0.001143, 0.002503, 7.599992], [0.001143, 1.884124, 9.523255], [1.882764, 0.002503, 9.523255], [1.900903, 1.902264, 7.607577], [0.001143, 3.807387, 0.005776], [0.001143, 5.702053, 1.906682], [1.900903, 3.799802, 1.905536], [1.902049, 5.702053, 0.005776], [0.001143, 3.803787, 3.807059], [0.001143, 5.702053, 5.705326], [1.903484, 3.802348, 5.705326], [1.903484, 5.702053, 3.80562], [0.001143, 3.803787, 7.603592], [0.001143, 5.702053, 9.50397], [1.900903, 3.799802, 9.505115], [1.903484, 5.702053, 7.605031], [0.001143, 7.59672, 0.005776], [0.001143, 9.519982, 1.887397], [1.900903, 7.604305, 1.905536], [1.882764, 9.519982, 0.005776], [0.001143, 7.60032, 3.807059], [0.001143, 9.500697, 5.705326], [1.903484, 7.601759, 5.705326], [1.900903, 9.501843, 3.803074], [0.001143, 7.60032, 7.603592], [0.001143, 9.519982, 9.523255], [1.900903, 7.604305, 9.505115], [1.900903, 9.501843, 7.607577], [3.806027, 0.002503, 0.005776], [3.798442, 1.902264, 1.905536], [5.700693, 0.002503, 1.906682], [5.700693, 1.903409, 0.005776], [3.802426, 0.002503, 3.807059], [3.800988, 1.904844, 5.705326], [5.700693, 0.002503, 5.705326], [5.700693, 1.904844, 3.80562], [3.802426, 0.002503, 7.603592], [3.798442, 1.902264, 9.505115], [5.700693, 0.002503, 9.50397], [5.700693, 1.904844, 7.605031], [3.802426, 3.803787, 0.005776], [3.800988, 5.702053, 1.908116], [5.700693, 3.802348, 1.908116], [5.700693, 5.702053, 0.005776], [3.799352, 3.800713, 3.803985], [3.801898, 5.702053, 5.705326], [5.700693, 3.803259, 5.705326], [5.700693, 5.702053, 3.806531], [3.799352, 3.800713, 7.606666], [3.800988, 5.702053, 9.502535], [5.700693, 3.802348, 9.502535], [5.700693, 5.702053, 7.60412], [3.802426, 7.60032, 0.005776], [3.798442, 9.501843, 1.905536], [5.700693, 7.601759, 1.908116], [5.700693, 9.500697, 0.005776], [3.799352, 7.603394, 3.803985], [3.800988, 9.499263, 5.705326], [5.700693, 7.600848, 5.705326], [5.700693, 9.499263, 3.80562], [3.799352, 7.603394, 7.606666], [3.798442, 9.501843, 9.505115], [5.700693, 7.601759, 9.502535], [5.700693, 9.499263, 7.605031], [7.595359, 0.002503, 0.005776], [7.602944, 1.902264, 1.905536], [9.518622, 0.002503, 1.887397], [9.518622, 1.884124, 0.005776], [7.59896, 0.002503, 3.807059], [7.600398, 1.904844, 5.705326], [9.499337, 0.002503, 5.705326], [9.500483, 1.902264, 3.803074], [7.59896, 0.002503, 7.603592], [7.602944, 1.902264, 9.505115], [9.518622, 0.002503, 9.523255], [9.500483, 1.902264, 7.607577], [7.59896, 3.803787, 0.005776], [7.600398, 5.702053, 1.908116], [9.500483, 3.799802, 1.905536], [9.499337, 5.702053, 0.005776], [7.602034, 3.800713, 3.803985], [7.599488, 5.702053, 5.705326], [9.497902, 3.802348, 5.705326], [9.497902, 5.702053, 3.80562], [7.602034, 3.800713, 7.606666], [7.600398, 5.702053, 9.502535], [9.500483, 3.799802, 9.505115], [9.497902, 5.702053, 7.605031], [7.59896, 7.60032, 0.005776], [7.602944, 9.501843, 1.905536], [9.500483, 7.604305, 1.905536], [9.518622, 9.519982, 0.005776], [7.602034, 7.603394, 3.803985], [7.600398, 9.499263, 5.705326], [9.497902, 7.601759, 5.705326], [9.500483, 9.501843, 3.803074], [7.602034, 7.603394, 7.606666], [7.602944, 9.501843, 9.505115], [9.500483, 7.604305, 9.505115], [9.500483, 9.501843, 7.607577]]}}, {"cell": "clean Σ5(210) tilt boundary", "k_mesh": [4, 4, 2], "energy_eV": -564531.9694971903, "stress_GPa": [[2.7026, -0.0021, 0.0071], [-0.0021, 3.1722, 0.1587], [0.0071, 0.1587, -0.5658]], "total_site_moment_bohr_magnetons": 0.0, "start_made_by": "relaxation in the learned potential PET-OMat", "start_angstrom": {"symbols": ["Rh", "Rh", "Rh", "Rh", "Rh", "Rh", "Rh", "Rh", "Rh", "Rh", "Rh", "Rh", "Rh", "Rh", "Rh", "Rh", "Rh", "Rh", "Rh", "Rh", "Rh", "Rh", "Rh", "Rh", "Rh", "Rh", "Rh", "Rh", "Rh", "Rh", "Rh", "Rh", "Rh", "Rh", "Rh", "Rh", "Rh", "Rh", "Rh", "Rh", "Rh", "Rh", "Rh", "Rh", "Rh", "Rh", "Rh", "Rh", "Rh", "Rh", "Rh", "Rh", "Rh", "Rh", "Rh", "Rh", "Rh", "Rh", "Rh", "Rh", "Rh", "Rh", "Rh", "Rh", "Rh", "Rh", "Rh", "Rh", "Rh", "Rh", "Rh", "Rh", "Rh", "Rh", "Rh", "Rh", "Rh", "Rh", "Rh", "Rh", "Rh", "Rh", "Rh", "Rh", "Rh", "Rh", "Rh", "Rh"], "cell": [[7.5994, 0.0, 0.0], [0.0, 8.496387, -0.0], [1.89985, 0.849639, 19.427952]], "positions": [[7.596911, 0.836506, 15.005157], [1.896369, 2.531126, 16.192965], [7.596736, 4.255372, 16.850908], [7.596202, 1.684321, 17.705224], [1.896916, 3.423591, 18.623136], [9.496201, 0.852896, 19.439225], [1.896686, 1.680757, 0.827361], [3.796801, 3.420027, 1.745274], [3.796267, 0.848975, 2.59959], [1.897233, 2.573221, 3.257532], [1.896242, 8.516035, 4.44534], [1.897138, 2.530826, 13.818688], [3.796963, 4.25387, 13.189652], [7.596602, 1.695828, 12.287103], [1.897002, 3.428411, 11.379844], [1.896753, 0.853775, 10.612865], [7.596351, 2.552174, 9.725249], [1.896849, 4.250572, 8.837632], [1.896601, 1.675936, 8.070653], [3.7964, 3.408519, 7.163394], [7.59604, 0.850477, 6.260846], [1.896464, 2.573521, 5.631809], [1.897361, 5.0847, 15.005157], [3.796219, 6.77932, 16.192965], [1.897186, 8.503566, 16.850908], [1.896652, 5.932514, 17.705224], [3.796766, 7.671784, 18.623136], [3.796651, 5.10109, 19.439225], [3.796536, 5.928951, 0.827361], [5.696651, 7.668221, 1.745274], [5.696117, 5.097169, 2.59959], [3.797083, 6.821415, 3.257532], [3.796092, 4.267841, 4.44534], [3.796988, 6.77902, 13.818688], [5.696813, 8.502064, 13.189652], [1.897052, 5.944022, 12.287103], [3.796852, 7.676605, 11.379844], [3.796603, 5.101969, 10.612865], [1.896801, 6.800368, 9.725249], [3.796699, 8.498766, 8.837632], [3.796451, 5.92413, 8.070653], [5.69625, 7.656713, 7.163394], [1.89649, 5.098671, 6.260846], [3.796314, 6.821715, 5.631809], [3.797211, 0.836506, 15.005157], [5.696069, 2.531126, 16.192965], [3.797036, 4.255372, 16.850908], [3.796502, 1.684321, 17.705224], [5.696616, 3.423591, 18.623136], [5.696501, 0.852896, 19.439225], [5.696386, 1.680757, 0.827361], [7.596501, 3.420027, 1.745274], [7.595967, 0.848975, 2.59959], [5.696933, 2.573221, 3.257532], [5.695942, 8.516035, 4.44534], [5.696838, 2.530826, 13.818688], [7.596663, 4.25387, 13.189652], [3.796902, 1.695828, 12.287103], [5.696702, 3.428411, 11.379844], [5.696453, 0.853775, 10.612865], [3.796651, 2.552174, 9.725249], [5.696549, 4.250572, 8.837632], [5.696301, 1.675936, 8.070653], [7.5961, 3.408519, 7.163394], [3.79634, 0.850477, 6.260846], [5.696164, 2.573521, 5.631809], [5.697061, 5.0847, 15.005157], [7.595919, 6.77932, 16.192965], [5.696886, 8.503566, 16.850908], [5.696352, 5.932514, 17.705224], [7.596466, 7.671784, 18.623136], [7.596351, 5.10109, 19.439225], [7.596236, 5.928951, 0.827361], [1.896951, 7.668221, 1.745274], [1.896417, 5.097169, 2.59959], [7.596783, 6.821415, 3.257532], [7.595792, 4.267841, 4.44534], [7.596688, 6.77902, 13.818688], [1.897113, 8.502064, 13.189652], [5.696752, 5.944022, 12.287103], [7.596552, 7.676605, 11.379844], [7.596303, 5.101969, 10.612865], [5.696501, 6.800368, 9.725249], [7.596399, 8.498766, 8.837632], [7.596151, 5.92413, 8.070653], [1.89655, 7.656713, 7.163394], [5.69619, 5.098671, 6.260846], [7.596014, 6.821715, 5.631809]]}, "relaxed_by_dft_angstrom": {"symbols": ["Rh", "Rh", "Rh", "Rh", "Rh", "Rh", "Rh", "Rh", "Rh", "Rh", "Rh", "Rh", "Rh", "Rh", "Rh", "Rh", "Rh", "Rh", "Rh", "Rh", "Rh", "Rh", "Rh", "Rh", "Rh", "Rh", "Rh", "Rh", "Rh", "Rh", "Rh", "Rh", "Rh", "Rh", "Rh", "Rh", "Rh", "Rh", "Rh", "Rh", "Rh", "Rh", "Rh", "Rh", "Rh", "Rh", "Rh", "Rh", "Rh", "Rh", "Rh", "Rh", "Rh", "Rh", "Rh", "Rh", "Rh", "Rh", "Rh", "Rh", "Rh", "Rh", "Rh", "Rh", "Rh", "Rh", "Rh", "Rh", "Rh", "Rh", "Rh", "Rh", "Rh", "Rh", "Rh", "Rh", "Rh", "Rh", "Rh", "Rh", "Rh", "Rh", "Rh", "Rh", "Rh", "Rh", "Rh", "Rh"], "cell": [[7.5994, 0.0, 0.0], [0.0, 8.496387, 0.0], [1.89985, 0.849639, 19.427952]], "positions": [[7.595962, 0.841296, 15.005958], [1.896758, 2.525566, 16.189626], [7.596158, 4.248913, 16.848943], [7.596286, 1.689015, 17.716174], [1.896842, 3.413995, 18.619415], [9.496201, 0.852897, 19.439225], [1.896761, 1.690352, 0.831082], [3.796716, 3.415333, 1.734323], [3.796845, 0.855435, 2.601555], [1.896845, 2.578782, 3.260871], [1.89719, 8.511245, 4.444539], [1.896626, 2.529513, 13.820144], [3.796508, 4.249525, 13.188499], [7.596105, 1.703137, 12.272318], [1.896562, 3.425291, 11.381947], [1.896592, 0.853884, 10.609467], [7.596351, 2.552174, 9.725249], [1.89701, 4.250464, 8.84103], [1.89704, 1.679057, 8.068551], [3.796898, 3.40121, 7.178179], [7.596494, 0.854823, 6.261998], [1.896976, 2.574835, 5.630353], [1.896412, 5.08949, 15.005958], [3.796608, 6.773759, 16.189626], [1.896608, 8.497106, 16.848943], [1.896736, 5.937208, 17.716174], [3.796692, 7.662189, 18.619415], [3.796651, 5.10109, 19.439225], [3.796611, 5.938546, 0.831082], [5.696566, 7.663527, 1.734323], [5.696695, 5.103628, 2.601555], [3.796695, 6.826975, 3.260871], [3.79704, 4.263051, 4.444539], [3.796476, 6.777706, 13.820144], [5.696358, 8.497718, 13.188499], [1.896555, 5.951331, 12.272318], [3.796412, 7.673484, 11.381947], [3.796442, 5.102077, 10.609467], [1.896801, 6.800367, 9.725249], [3.79686, 8.498657, 8.84103], [3.79689, 5.92725, 8.068551], [5.696748, 7.649404, 7.178179], [1.896944, 5.103017, 6.261998], [3.796826, 6.823028, 5.630353], [3.796262, 0.841296, 15.005958], [5.696458, 2.525566, 16.189626], [3.796458, 4.248913, 16.848943], [3.796586, 1.689015, 17.716174], [5.696542, 3.413995, 18.619415], [5.696501, 0.852897, 19.439225], [5.696461, 1.690352, 0.831082], [7.596416, 3.415333, 1.734323], [7.596545, 0.855435, 2.601555], [5.696545, 2.578782, 3.260871], [5.69689, 8.511245, 4.444539], [5.696326, 2.529513, 13.820144], [7.596208, 4.249525, 13.188499], [3.796405, 1.703137, 12.272318], [5.696262, 3.425291, 11.381947], [5.696292, 0.853884, 10.609467], [3.796651, 2.552174, 9.725249], [5.69671, 4.250464, 8.84103], [5.69674, 1.679057, 8.068551], [7.596598, 3.40121, 7.178179], [3.796794, 0.854823, 6.261998], [5.696676, 2.574835, 5.630353], [5.696112, 5.08949, 15.005958], [7.596308, 6.773759, 16.189626], [5.696308, 8.497106, 16.848943], [5.696436, 5.937208, 17.716174], [7.596392, 7.662189, 18.619415], [7.596351, 5.10109, 19.439225], [7.596311, 5.938546, 0.831082], [1.896866, 7.663527, 1.734323], [1.896995, 5.103628, 2.601555], [7.596395, 6.826975, 3.260871], [7.59674, 4.263051, 4.444539], [7.596176, 6.777706, 13.820144], [1.896658, 8.497718, 13.188499], [5.696255, 5.951331, 12.272318], [7.596112, 7.673484, 11.381947], [7.596142, 5.102077, 10.609467], [5.696501, 6.800367, 9.725249], [7.59656, 8.498657, 8.84103], [7.59659, 5.92725, 8.068551], [1.897048, 7.649404, 7.178179], [5.696644, 5.103017, 6.261998], [7.596526, 6.823028, 5.630353]]}}, {"cell": "Σ5(210) tilt boundary with one P", "site": "interstitial, 7 neighbours at 2.22–2.42 Å and the next at 2.81", "energy_from_the_grain_eV": -1.975, "k_mesh": [4, 4, 2], "energy_eV": -565293.395579514, "stress_GPa": [[1.0637, 0.002, 0.0056], [0.002, 1.5671, 0.0697], [0.0056, 0.0697, -3.3091]], "total_site_moment_bohr_magnetons": 0.0, "start_made_by": "relaxation in the learned potential PET-OMat", "start_angstrom": {"symbols": ["Rh", "Rh", "Rh", "Rh", "Rh", "Rh", "Rh", "Rh", "Rh", "Rh", "Rh", "Rh", "Rh", "Rh", "Rh", "Rh", "Rh", "Rh", "Rh", "Rh", "Rh", "Rh", "Rh", "Rh", "Rh", "Rh", "Rh", "Rh", "Rh", "Rh", "Rh", "Rh", "Rh", "Rh", "Rh", "Rh", "Rh", "Rh", "Rh", "Rh", "Rh", "Rh", "Rh", "Rh", "Rh", "Rh", "Rh", "Rh", "Rh", "Rh", "Rh", "Rh", "Rh", "Rh", "Rh", "Rh", "Rh", "Rh", "Rh", "Rh", "Rh", "Rh", "Rh", "Rh", "Rh", "Rh", "Rh", "Rh", "Rh", "Rh", "Rh", "Rh", "Rh", "Rh", "Rh", "Rh", "Rh", "Rh", "Rh", "Rh", "Rh", "Rh", "Rh", "Rh", "Rh", "Rh", "Rh", "Rh", "P"], "cell": [[7.5994, 0.0, 0.0], [0.0, 8.496387, 0.0], [1.89985, 0.849639, 19.427952]], "positions": [[7.551337, 0.857714, 15.009771], [1.896647, 2.551104, 16.195208], [7.583899, 4.240006, 16.892136], [7.599847, 1.708079, 17.755919], [1.89668, 3.416943, 18.644213], [9.496039, 0.875134, 19.519869], [1.89645, 1.700288, 0.859094], [3.796846, 3.426383, 1.757296], [3.796968, 0.869644, 2.628199], [1.900135, 2.592379, 3.274287], [1.898433, 8.513549, 4.457388], [1.8949, 2.533826, 13.821657], [3.808697, 4.222593, 13.159436], [7.598139, 1.703144, 12.243469], [1.894422, 3.411121, 11.36902], [1.894306, 0.856308, 10.545404], [7.594768, 2.546329, 9.707564], [1.89465, 4.246522, 8.830886], [1.894524, 1.681362, 8.036993], [3.796907, 3.399976, 7.170538], [7.592599, 0.855392, 6.254448], [1.894782, 2.578378, 5.631302], [1.894441, 5.096892, 15.004976], [3.859457, 6.775958, 16.232376], [1.896186, 8.533391, 16.943327], [1.897025, 5.929743, 17.773545], [3.801935, 7.673327, 18.673215], [3.788586, 5.10842, 19.475081], [3.796679, 5.946206, 0.867853], [5.697426, 7.678015, 1.766455], [5.696858, 5.115397, 2.630926], [3.796827, 6.841025, 3.279064], [3.795325, 4.268171, 4.452249], [3.855534, 6.753555, 13.786649], [5.693404, 8.494459, 13.133564], [1.894589, 5.926459, 12.23024], [3.798505, 7.666187, 11.344156], [3.785862, 5.089841, 10.585318], [1.894463, 6.795239, 9.707417], [3.794476, 8.49659, 8.82489], [3.79406, 5.921187, 8.057195], [5.695016, 7.647739, 7.168377], [1.894535, 5.103263, 6.261175], [3.793559, 6.819425, 5.636644], [3.83819, 0.856635, 15.010311], [5.696344, 2.528671, 16.199704], [3.808631, 4.239945, 16.892833], [3.793251, 1.708583, 17.755771], [5.696654, 3.411344, 18.645664], [5.696711, 0.866275, 19.478386], [5.696841, 1.701052, 0.860491], [7.596866, 3.425633, 1.758979], [7.596611, 0.874053, 2.661057], [5.69364, 2.594086, 3.275039], [5.692775, 8.514129, 4.456147], [5.694095, 2.510145, 13.816145], [7.580313, 4.222092, 13.1605], [3.790765, 1.703719, 12.243136], [5.693996, 3.407454, 11.368095], [5.694025, 0.849949, 10.584419], [3.793372, 2.546292, 9.707201], [5.694479, 4.246199, 8.83082], [5.694557, 1.676592, 8.058126], [7.592846, 3.399822, 7.170407], [3.79652, 0.855388, 6.25477], [5.6942, 2.572993, 5.632327], [5.693787, 5.135718, 15.013467], [7.533726, 6.776851, 16.231645], [5.695465, 8.513006, 16.9197], [5.696881, 5.916233, 17.810081], [7.590731, 7.67349, 18.673191], [7.604896, 5.10838, 19.47514], [7.596434, 5.948077, 0.860842], [1.896565, 7.678124, 1.766617], [1.897169, 5.115113, 2.630705], [7.59667, 6.837842, 3.277562], [7.595364, 4.265662, 4.454721], [7.533152, 6.753896, 13.786532], [1.89438, 8.515798, 13.104397], [5.694901, 5.91829, 12.191094], [7.589608, 7.666679, 11.343753], [7.602636, 5.089688, 10.585184], [5.694162, 6.794812, 9.700792], [7.59441, 8.496723, 8.824544], [7.59472, 5.921354, 8.056977], [1.894991, 7.647626, 7.170997], [5.694868, 5.102365, 6.261049], [7.595138, 6.819864, 5.634782], [1.896523, 7.406128, 15.026229]]}, "relaxed_by_dft_angstrom": {"symbols": ["Rh", "Rh", "Rh", "Rh", "Rh", "Rh", "Rh", "Rh", "Rh", "Rh", "Rh", "Rh", "Rh", "Rh", "Rh", "Rh", "Rh", "Rh", "Rh", "Rh", "Rh", "Rh", "Rh", "Rh", "Rh", "Rh", "Rh", "Rh", "Rh", "Rh", "Rh", "Rh", "Rh", "Rh", "Rh", "Rh", "Rh", "Rh", "Rh", "Rh", "Rh", "Rh", "Rh", "Rh", "Rh", "Rh", "Rh", "Rh", "Rh", "Rh", "Rh", "Rh", "Rh", "Rh", "Rh", "Rh", "Rh", "Rh", "Rh", "Rh", "Rh", "Rh", "Rh", "Rh", "Rh", "Rh", "Rh", "Rh", "Rh", "Rh", "Rh", "Rh", "Rh", "Rh", "Rh", "Rh", "Rh", "Rh", "Rh", "Rh", "Rh", "Rh", "Rh", "Rh", "Rh", "Rh", "Rh", "Rh", "P"], "cell": [[7.5994, 0.0, 0.0], [0.0, 8.496387, 0.0], [1.89985, 0.849639, 19.427952]], "positions": [[7.529765, 0.891821, 15.010322], [1.896429, 2.556608, 16.196463], [7.586266, 4.239476, 16.897459], [7.599911, 1.705837, 17.753924], [1.895851, 3.419946, 18.644883], [9.495107, 0.86877, 19.508898], [1.891794, 1.700202, 0.860085], [3.79557, 3.429071, 1.754354], [3.796107, 0.870828, 2.627625], [1.901236, 2.596878, 3.275901], [1.899368, 8.51488, 4.455978], [1.894574, 2.533735, 13.82308], [3.806341, 4.218396, 13.154771], [7.59849, 1.699401, 12.247401], [1.895189, 3.411044, 11.367498], [1.894971, 0.846639, 10.557342], [7.598158, 2.544977, 9.706475], [1.895175, 4.244958, 8.826763], [1.895018, 1.681924, 8.036536], [3.797682, 3.40056, 7.168698], [7.592352, 0.854721, 6.248963], [1.895368, 2.576679, 5.631333], [1.895691, 5.077319, 14.999952], [3.867275, 6.775873, 16.230985], [1.895958, 8.530703, 16.936764], [1.896055, 5.936137, 17.774684], [3.802655, 7.676916, 18.673585], [3.786432, 5.108074, 19.477524], [3.795826, 5.943755, 0.869088], [5.696797, 7.681818, 1.768553], [5.695743, 5.117004, 2.634227], [3.796017, 6.843545, 3.278774], [3.794993, 4.270299, 4.4555], [3.866545, 6.748022, 13.786289], [5.695026, 8.494824, 13.132202], [1.895168, 5.928968, 12.231262], [3.800448, 7.664247, 11.343535], [3.784825, 5.087903, 10.584358], [1.895158, 6.795437, 9.704796], [3.79463, 8.496272, 8.822106], [3.795716, 5.919833, 8.057014], [5.695152, 7.64889, 7.167431], [1.895108, 5.102095, 6.256678], [3.794628, 6.818835, 5.637147], [3.860099, 0.891172, 15.011896], [5.695757, 2.532954, 16.206145], [3.80508, 4.239721, 16.896806], [3.79176, 1.705687, 17.754197], [5.696214, 3.414464, 18.645124], [5.696368, 0.869703, 19.481187], [5.700229, 1.701548, 0.862288], [7.596324, 3.427637, 1.761894], [7.59628, 0.876908, 2.665275], [5.691516, 2.596619, 3.276322], [5.692028, 8.514136, 4.453629], [5.694771, 2.514857, 13.811762], [7.583621, 4.218476, 13.153665], [3.79076, 1.699423, 12.247968], [5.694325, 3.406784, 11.366853], [5.694677, 0.850646, 10.585032], [3.791527, 2.544552, 9.706553], [5.694978, 4.24598, 8.831567], [5.695094, 1.67494, 8.060115], [7.592274, 3.400557, 7.16788], [3.797616, 0.854365, 6.252275], [5.694417, 2.573432, 5.632571], [5.695299, 5.114068, 15.014722], [7.524136, 6.775639, 16.23078], [5.695908, 8.513693, 16.923304], [5.69575, 5.917759, 17.802893], [7.589119, 7.676773, 18.673905], [7.605315, 5.108446, 19.478182], [7.596037, 5.948202, 0.86299], [1.895462, 7.682431, 1.767273], [1.896807, 5.117486, 2.632892], [7.596443, 6.842389, 3.27863], [7.596297, 4.266801, 4.453619], [7.522993, 6.747918, 13.786201], [1.895178, 8.50936, 13.112013], [5.694722, 5.914365, 12.198963], [7.588931, 7.664209, 11.34338], [7.60461, 5.087659, 10.584459], [5.694898, 6.792754, 9.700015], [7.595297, 8.496742, 8.821324], [7.594228, 5.919588, 8.057552], [1.894808, 7.649348, 7.168177], [5.69492, 5.102597, 6.256749], [7.594773, 6.818074, 5.635819], [1.895372, 7.38445, 15.027071]]}}, {"cell": "Σ5(210) tilt boundary with one P", "site": "in place of one Rh, 0.3 Å from site 1, with like sites only 2.37 Å apart, 9 neighbours at 2.24–2.88 Å and the next at 3.21", "energy_from_the_grain_eV": -1.841, "k_mesh": [4, 4, 2], "energy_eV": -558878.0350236393, "stress_GPa": [[3.0149, -0.0005, -0.0001], [-0.0005, 3.2849, 0.1788], [-0.0001, 0.1788, 1.1809]], "total_site_moment_bohr_magnetons": 0.0, "start_made_by": "relaxation in the learned potential PET-OMat", "start_angstrom": {"symbols": ["Rh", "Rh", "Rh", "Rh", "Rh", "Rh", "Rh", "Rh", "Rh", "Rh", "Rh", "Rh", "Rh", "Rh", "Rh", "Rh", "Rh", "Rh", "Rh", "Rh", "Rh", "Rh", "Rh", "Rh", "Rh", "Rh", "Rh", "Rh", "Rh", "Rh", "Rh", "Rh", "Rh", "Rh", "Rh", "Rh", "Rh", "Rh", "Rh", "Rh", "Rh", "Rh", "Rh", "Rh", "Rh", "Rh", "Rh", "Rh", "Rh", "Rh", "Rh", "Rh", "Rh", "Rh", "Rh", "Rh", "Rh", "Rh", "Rh", "Rh", "Rh", "Rh", "Rh", "Rh", "Rh", "Rh", "Rh", "Rh", "Rh", "Rh", "Rh", "Rh", "Rh", "Rh", "Rh", "P", "Rh", "Rh", "Rh", "Rh", "Rh", "Rh", "Rh", "Rh", "Rh", "Rh", "Rh", "Rh"], "cell": [[7.5994, 0.0, 0.0], [0.0, 8.496387, 0.0], [1.89985, 0.849639, 19.427952]], "positions": [[7.598183, 0.849056, 15.003657], [1.896975, 2.594136, 16.206543], [7.593295, 4.315933, 16.876966], [7.592724, 1.752374, 17.745102], [1.897759, 3.488712, 18.648577], [9.496733, 0.935387, 19.466079], [1.901124, 1.765585, 0.858502], [3.797706, 3.490228, 1.758022], [3.797461, 0.913449, 2.607079], [1.908427, 2.646798, 3.267631], [1.943286, 8.545655, 4.469928], [1.895609, 2.477751, 13.827381], [3.795721, 4.208657, 13.194755], [7.596677, 1.653789, 12.274956], [1.89502, 3.374722, 11.385748], [1.901152, 0.797787, 10.603916], [7.595647, 2.498487, 9.727546], [1.892019, 4.20081, 8.833893], [1.896519, 1.617438, 8.068533], [3.796622, 3.348608, 7.185611], [7.595906, 0.785748, 6.246666], [1.900131, 2.51066, 5.6408], [1.893608, 5.096101, 15.011328], [3.798748, 6.85151, 16.200469], [1.897153, 8.55902, 16.889577], [1.897397, 6.000141, 17.725441], [3.798736, 7.72629, 18.652627], [3.793491, 5.181841, 19.472671], [3.796774, 6.012148, 0.874097], [5.71658, 7.722029, 1.809871], [5.755612, 5.196944, 2.725853], [3.797052, 6.896018, 3.281975], [3.797024, 4.252976, 4.447703], [3.796868, 6.721586, 13.826239], [5.694869, 8.45626, 13.192222], [1.896395, 5.906804, 12.272702], [3.795818, 7.618062, 11.384453], [3.795703, 5.050515, 10.608609], [1.892448, 6.747943, 9.708317], [3.796506, 8.431934, 8.827885], [3.796144, 5.868446, 8.068521], [5.729054, 7.585261, 7.132577], [1.888966, 5.054818, 6.247702], [3.796633, 6.748185, 5.637918], [3.792877, 0.850705, 15.006063], [5.696928, 2.602898, 16.197344], [3.800107, 4.316214, 16.876384], [3.801541, 1.752761, 17.745201], [5.696775, 3.491233, 18.640975], [5.697055, 0.931621, 19.431932], [5.693405, 1.765955, 0.858098], [7.59711, 3.48747, 1.761743], [7.597033, 0.909551, 2.679382], [5.685853, 2.646663, 3.267196], [5.649581, 8.545888, 4.468793], [5.696864, 2.475561, 13.824018], [7.596347, 4.212503, 13.175823], [3.795636, 1.657246, 12.275452], [5.696488, 3.374962, 11.38501], [5.690703, 0.798019, 10.604213], [3.795896, 2.498928, 9.727265], [5.700771, 4.200745, 8.833649], [5.696127, 1.617484, 8.068426], [7.59655, 3.34768, 7.187544], [3.796548, 0.799265, 6.271343], [5.692271, 2.510829, 5.640753], [5.697494, 5.097341, 15.002346], [7.595184, 6.850406, 16.200043], [5.696815, 8.559718, 16.860396], [5.697205, 6.010146, 17.748524], [7.595078, 7.725968, 18.651609], [7.600955, 5.181654, 19.472628], [7.596834, 6.011984, 0.892992], [1.877402, 7.721731, 1.811049], [1.840307, 5.196246, 2.725004], [7.595347, 6.998628, 3.050411], [7.59599, 4.121591, 4.50118], [7.595315, 6.724436, 13.824034], [1.89756, 8.456685, 13.192212], [5.696298, 5.907115, 12.270996], [7.595457, 7.621392, 11.379762], [7.595989, 5.055838, 10.587821], [5.699449, 6.747899, 9.707638], [7.596004, 8.436113, 8.824552], [7.596311, 5.891525, 8.006523], [1.864685, 7.58519, 7.132832], [5.703674, 5.05447, 6.24803], [7.595268, 6.740579, 5.27319]]}, "relaxed_by_dft_angstrom": {"symbols": ["Rh", "Rh", "Rh", "Rh", "Rh", "Rh", "Rh", "Rh", "Rh", "Rh", "Rh", "Rh", "Rh", "Rh", "Rh", "Rh", "Rh", "Rh", "Rh", "Rh", "Rh", "Rh", "Rh", "Rh", "Rh", "Rh", "Rh", "Rh", "Rh", "Rh", "Rh", "Rh", "Rh", "Rh", "Rh", "Rh", "Rh", "Rh", "Rh", "Rh", "Rh", "Rh", "Rh", "Rh", "Rh", "Rh", "Rh", "Rh", "Rh", "Rh", "Rh", "Rh", "Rh", "Rh", "Rh", "Rh", "Rh", "Rh", "Rh", "Rh", "Rh", "Rh", "Rh", "Rh", "Rh", "Rh", "Rh", "Rh", "Rh", "Rh", "Rh", "Rh", "Rh", "Rh", "Rh", "P", "Rh", "Rh", "Rh", "Rh", "Rh", "Rh", "Rh", "Rh", "Rh", "Rh", "Rh", "Rh"], "cell": [[7.5994, 0.0, 0.0], [0.0, 8.496387, 0.0], [1.89985, 0.849639, 19.427952]], "positions": [[7.600774, 0.848871, 15.00317], [1.896493, 2.593459, 16.207025], [7.593555, 4.31467, 16.876504], [7.593787, 1.748551, 17.742569], [1.89749, 3.491413, 18.646034], [9.49636, 0.929255, 19.469936], [1.89952, 1.760589, 0.85733], [3.796807, 3.490983, 1.766248], [3.797148, 0.906054, 2.61125], [1.912671, 2.642837, 3.268373], [1.949605, 8.551888, 4.481374], [1.895593, 2.47847, 13.826643], [3.797043, 4.206663, 13.193077], [7.596617, 1.650661, 12.276626], [1.89622, 3.372498, 11.382418], [1.903278, 0.796787, 10.603055], [7.59608, 2.499865, 9.726568], [1.890268, 4.202004, 8.83047], [1.897099, 1.617799, 8.068399], [3.796643, 3.353656, 7.18111], [7.59631, 0.794508, 6.248627], [1.898832, 2.518096, 5.643663], [1.893667, 5.096076, 15.009607], [3.799729, 6.850955, 16.199457], [1.89653, 8.556934, 16.887066], [1.897352, 6.000804, 17.725564], [3.797358, 7.723964, 18.653438], [3.792842, 5.177794, 19.47645], [3.796824, 6.010902, 0.870539], [5.718727, 7.723329, 1.812302], [5.742104, 5.187214, 2.715711], [3.796983, 6.893787, 3.286205], [3.796688, 4.261242, 4.450984], [3.79559, 6.720196, 13.826422], [5.694652, 8.455221, 13.192866], [1.89643, 5.904866, 12.274315], [3.796005, 7.615774, 11.383165], [3.7962, 5.05034, 10.608957], [1.891551, 6.747547, 9.70587], [3.796598, 8.43665, 8.82986], [3.796657, 5.872159, 8.070705], [5.727343, 7.593013, 7.130572], [1.889788, 5.059524, 6.240557], [3.796322, 6.745619, 5.641277], [3.791713, 0.850389, 15.006911], [5.697561, 2.604088, 16.196362], [3.799671, 4.315211, 16.87421], [3.799527, 1.74922, 17.742666], [5.69625, 3.489435, 18.642851], [5.696673, 0.929709, 19.436917], [5.693884, 1.761068, 0.857144], [7.596657, 3.48381, 1.761862], [7.596359, 0.908172, 2.67889], [5.680875, 2.643079, 3.268477], [5.644006, 8.551604, 4.481711], [5.696619, 2.474352, 13.824427], [7.595509, 4.210599, 13.177412], [3.795619, 1.654699, 12.280748], [5.696103, 3.37389, 11.383261], [5.68936, 0.797352, 10.604404], [3.796321, 2.501637, 9.727279], [5.702745, 4.201898, 8.830809], [5.696153, 1.618118, 8.068846], [7.596257, 3.355534, 7.182274], [3.796535, 0.803417, 6.267797], [5.694753, 2.517713, 5.643623], [5.698878, 5.09967, 15.000893], [7.593843, 6.848643, 16.198778], [5.697162, 8.557395, 16.863831], [5.69641, 6.009703, 17.752656], [7.596166, 7.723754, 18.653001], [7.600565, 5.177751, 19.476318], [7.596477, 6.002419, 0.889642], [1.874884, 7.723567, 1.812855], [1.852023, 5.187191, 2.716279], [7.596515, 6.990613, 3.041977], [7.596409, 4.131588, 4.498762], [7.59658, 6.724062, 13.822191], [1.898104, 8.455, 13.191715], [5.695969, 5.907017, 12.273346], [7.596106, 7.619946, 11.378667], [7.595959, 5.052036, 10.592999], [5.700998, 6.747485, 9.705002], [7.595948, 8.437164, 8.823961], [7.596001, 5.894063, 8.008099], [1.865631, 7.592388, 7.130658], [5.703149, 5.059671, 6.240104], [7.596304, 6.75783, 5.274054]]}}, {"cell": "Σ5(210) tilt boundary with one P", "site": "in place of one Rh, 0.3 Å from site 1, with like sites only 2.37 Å apart, 9 neighbours at 2.24–2.88 Å and the next at 3.23", "energy_from_the_grain_eV": -1.821, "k_mesh": [4, 4, 2], "energy_eV": -558878.0128665306, "stress_GPa": [[3.0058, -0.0004, 0.0011], [-0.0004, 3.2881, -0.0045], [0.0011, -0.0045, 1.2445]], "total_site_moment_bohr_magnetons": 0.0, "start_made_by": "relaxation in the learned potential PET-OMat", "start_angstrom": {"symbols": ["Rh", "Rh", "Rh", "Rh", "Rh", "Rh", "Rh", "Rh", "Rh", "Rh", "Rh", "Rh", "Rh", "Rh", "Rh", "Rh", "Rh", "Rh", "Rh", "Rh", "Rh", "Rh", "Rh", "Rh", "Rh", "Rh", "Rh", "Rh", "Rh", "Rh", "Rh", "Rh", "Rh", "Rh", "Rh", "Rh", "Rh", "Rh", "Rh", "Rh", "Rh", "Rh", "Rh", "Rh", "Rh", "Rh", "Rh", "Rh", "Rh", "Rh", "Rh", "Rh", "Rh", "Rh", "Rh", "P", "Rh", "Rh", "Rh", "Rh", "Rh", "Rh", "Rh", "Rh", "Rh", "Rh", "Rh", "Rh", "Rh", "Rh", "Rh", "Rh", "Rh", "Rh", "Rh", "Rh", "Rh", "Rh", "Rh", "Rh", "Rh", "Rh", "Rh", "Rh", "Rh", "Rh", "Rh", "Rh"], "cell": [[7.5994, 0.0, 0.0], [0.0, 8.496387, 0.0], [1.89985, 0.849639, 19.427952]], "positions": [[7.640897, 0.830943, 15.023813], [1.897659, 2.639388, 16.190568], [7.593679, 4.335508, 16.834717], [7.560924, 1.792689, 17.668813], [1.89764, 3.503739, 18.619211], [9.497327, 0.949406, 19.4215], [1.902815, 1.777764, 0.813689], [3.798472, 3.48599, 1.713378], [3.798033, 0.929225, 2.589965], [1.901656, 2.662723, 3.253587], [1.895573, 8.522629, 4.436099], [1.896145, 2.456028, 13.833353], [3.886501, 4.135853, 13.340203], [7.579052, 1.638819, 12.336542], [1.895223, 3.348698, 11.424528], [1.895716, 0.771189, 10.609267], [7.598427, 2.488323, 9.751533], [1.89637, 4.178693, 8.870671], [1.89602, 1.617221, 8.083787], [3.794532, 3.340082, 7.193085], [7.595041, 0.798798, 6.280632], [1.895431, 2.50765, 5.628964], [1.896128, 5.111501, 14.997283], [3.793495, 6.876724, 16.196744], [1.89742, 8.593208, 16.855465], [1.897726, 6.027249, 17.725012], [3.796932, 7.757444, 18.618951], [3.800918, 5.18371, 19.425356], [3.797453, 6.024071, 0.838046], [5.701992, 7.746141, 1.729279], [5.697367, 5.17634, 2.599582], [3.79765, 6.919657, 3.262013], [3.79774, 4.27094, 4.425236], [3.784558, 6.701898, 13.823791], [5.695897, 8.456489, 13.269698], [1.896053, 5.871041, 12.297574], [3.791413, 7.592863, 11.411509], [3.798246, 5.01628, 10.650354], [1.8956, 6.722848, 9.746369], [3.791079, 8.433729, 8.870614], [3.793747, 5.860224, 8.094083], [5.696055, 7.592381, 7.203443], [1.897326, 5.048343, 6.27772], [3.797217, 6.751459, 5.636754], [3.749679, 0.830115, 15.023634], [5.696858, 2.64781, 15.829474], [3.800214, 4.335774, 16.835017], [3.834367, 1.792769, 17.668062], [5.697602, 3.48056, 18.556282], [5.69761, 0.944973, 19.41609], [5.692653, 1.777952, 0.814819], [7.597061, 3.492779, 1.734698], [7.597843, 0.933708, 2.598439], [5.693877, 2.662645, 3.256472], [5.697589, 8.522637, 4.437708], [5.695116, 2.364061, 13.613371], [7.505161, 4.136553, 13.339457], [3.812483, 1.638562, 12.336562], [5.695394, 3.349426, 11.439543], [5.695148, 0.767305, 10.637432], [3.792388, 2.488334, 9.751329], [5.695731, 4.182432, 8.85456], [5.695796, 1.617203, 8.100125], [7.597748, 3.340956, 7.193323], [3.796265, 0.799416, 6.278995], [5.696047, 2.503231, 5.634078], [5.695461, 5.27753, 15.077549], [7.601024, 6.876965, 16.196925], [5.697162, 8.600257, 16.827439], [5.697463, 6.027095, 17.732446], [7.59797, 7.757326, 18.619134], [7.594311, 5.18362, 19.425357], [7.597364, 6.025446, 0.837024], [1.893928, 7.746053, 1.72913], [1.898653, 5.176444, 2.598937], [7.597489, 6.917592, 3.262541], [7.595011, 4.269329, 4.440918], [7.607388, 6.701513, 13.824027], [1.896223, 8.436557, 13.198854], [5.695646, 5.883288, 12.29688], [7.598944, 7.593369, 11.411914], [7.592777, 5.016281, 10.650882], [5.695629, 6.725237, 9.752044], [7.600649, 8.433602, 8.871147], [7.597868, 5.860132, 8.094903], [1.896415, 7.588827, 7.191684], [5.694286, 5.045367, 6.2878], [7.594, 6.750497, 5.637231]]}, "relaxed_by_dft_angstrom": {"symbols": ["Rh", "Rh", "Rh", "Rh", "Rh", "Rh", "Rh", "Rh", "Rh", "Rh", "Rh", "Rh", "Rh", "Rh", "Rh", "Rh", "Rh", "Rh", "Rh", "Rh", "Rh", "Rh", "Rh", "Rh", "Rh", "Rh", "Rh", "Rh", "Rh", "Rh", "Rh", "Rh", "Rh", "Rh", "Rh", "Rh", "Rh", "Rh", "Rh", "Rh", "Rh", "Rh", "Rh", "Rh", "Rh", "Rh", "Rh", "Rh", "Rh", "Rh", "Rh", "Rh", "Rh", "Rh", "Rh", "P", "Rh", "Rh", "Rh", "Rh", "Rh", "Rh", "Rh", "Rh", "Rh", "Rh", "Rh", "Rh", "Rh", "Rh", "Rh", "Rh", "Rh", "Rh", "Rh", "Rh", "Rh", "Rh", "Rh", "Rh", "Rh", "Rh", "Rh", "Rh", "Rh", "Rh", "Rh", "Rh"], "cell": [[7.5994, 0.0, 0.0], [0.0, 8.496387, 0.0], [1.89985, 0.849639, 19.427952]], "positions": [[7.65002, 0.826654, 15.039704], [1.897584, 2.641849, 16.196893], [7.592016, 4.329259, 16.8311], [7.562664, 1.786169, 17.669784], [1.897464, 3.502071, 18.618897], [9.496757, 0.945995, 19.424062], [1.90299, 1.777616, 0.813246], [3.797271, 3.490614, 1.72013], [3.797671, 0.929324, 2.589444], [1.899758, 2.662924, 3.254315], [1.897576, 8.530523, 4.428952], [1.895791, 2.459243, 13.842107], [3.85353, 4.158425, 13.311807], [7.576407, 1.638007, 12.347729], [1.89601, 3.347752, 11.420277], [1.895919, 0.774124, 10.617328], [7.597321, 2.489202, 9.752917], [1.896719, 4.175771, 8.87468], [1.895974, 1.610765, 8.087584], [3.795375, 3.340452, 7.190859], [7.59613, 0.79482, 6.278767], [1.895828, 2.50304, 5.628935], [1.896135, 5.115685, 15.005774], [3.795834, 6.86937, 16.199789], [1.897086, 8.587036, 16.853656], [1.897547, 6.022854, 17.723451], [3.797198, 7.757419, 18.618173], [3.802216, 5.182541, 19.425085], [3.796656, 6.022417, 0.838488], [5.703796, 7.749603, 1.72952], [5.696781, 5.177918, 2.600481], [3.798043, 6.923609, 3.261557], [3.797124, 4.273941, 4.424034], [3.779579, 6.708817, 13.825213], [5.695414, 8.462608, 13.270094], [1.896056, 5.882293, 12.302465], [3.794779, 7.59714, 11.410089], [3.798097, 5.018013, 10.653573], [1.896153, 6.724351, 9.744573], [3.792992, 8.431312, 8.869344], [3.795847, 5.856688, 8.096123], [5.695946, 7.591334, 7.200307], [1.897811, 5.042038, 6.279708], [3.794841, 6.747426, 5.6337], [3.742576, 0.828121, 15.040155], [5.69682, 2.624037, 15.829797], [3.801735, 4.329318, 16.830627], [3.831255, 1.786039, 17.669743], [5.697148, 3.479492, 18.555324], [5.697054, 0.945288, 19.415857], [5.691371, 1.778073, 0.814191], [7.596806, 3.494687, 1.73336], [7.596797, 0.936852, 2.599583], [5.694691, 2.664496, 3.256315], [5.696367, 8.531122, 4.433129], [5.695051, 2.378284, 13.601634], [7.539648, 4.159727, 13.310301], [3.814623, 1.638317, 12.345899], [5.695994, 3.358508, 11.443713], [5.696082, 0.775669, 10.643215], [3.7945, 2.488871, 9.752631], [5.695637, 4.178438, 8.85427], [5.696532, 1.614136, 8.099825], [7.596805, 3.341149, 7.191433], [3.795885, 0.795793, 6.280015], [5.696237, 2.499406, 5.631826], [5.696925, 5.256869, 15.068029], [7.598849, 6.86871, 16.200504], [5.697016, 8.589768, 16.832194], [5.696833, 6.018978, 17.727932], [7.596783, 7.757627, 18.618649], [7.591891, 5.182888, 19.425866], [7.597136, 6.021005, 0.838829], [1.890685, 7.74932, 1.72885], [1.897859, 5.177, 2.60217], [7.596227, 6.92234, 3.264917], [7.596716, 4.27052, 4.437783], [7.611798, 6.710134, 13.825396], [1.896516, 8.4461, 13.199034], [5.695964, 5.88983, 12.298854], [7.596572, 7.597065, 11.410011], [7.593575, 5.017947, 10.652892], [5.695993, 6.724028, 9.749354], [7.598869, 8.431012, 8.869314], [7.596291, 5.856358, 8.096254], [1.896445, 7.587831, 7.189982], [5.694826, 5.042808, 6.278693], [7.597345, 6.744455, 5.633949]]}}, {"cell": "clean Σ9(221) tilt boundary", "k_mesh": [4, 4, 2], "energy_eV": -615856.3910071611, "stress_GPa": [[0.2942, -0.0, -0.0], [-0.0, -0.4854, -0.0], [-0.0, -0.0, -0.7075]], "total_site_moment_bohr_magnetons": 0.0, "start_made_by": "relaxation in the learned potential PET-OMat", "start_angstrom": {"symbols": ["Rh", "Rh", "Rh", "Rh", "Rh", "Rh", "Rh", "Rh", "Rh", "Rh", "Rh", "Rh", "Rh", "Rh", "Rh", "Rh", "Rh", "Rh", "Rh", "Rh", "Rh", "Rh", "Rh", "Rh", "Rh", "Rh", "Rh", "Rh", "Rh", "Rh", "Rh", "Rh", "Rh", "Rh", "Rh", "Rh", "Rh", "Rh", "Rh", "Rh", "Rh", "Rh", "Rh", "Rh", "Rh", "Rh", "Rh", "Rh", "Rh", "Rh", "Rh", "Rh", "Rh", "Rh", "Rh", "Rh", "Rh", "Rh", "Rh", "Rh", "Rh", "Rh", "Rh", "Rh", "Rh", "Rh", "Rh", "Rh", "Rh", "Rh", "Rh", "Rh", "Rh", "Rh", "Rh", "Rh", "Rh", "Rh", "Rh", "Rh", "Rh", "Rh", "Rh", "Rh", "Rh", "Rh", "Rh", "Rh", "Rh", "Rh", "Rh", "Rh", "Rh", "Rh", "Rh", "Rh"], "cell": [[8.060381, -0.0, -0.0], [-0.0, 8.060381, -0.0], [0.0, 0.0, 20.782022]], "positions": [[3.3586, 7.579174, 16.051456], [4.701997, 1.852554, 16.621307], [3.3586, 4.03587, 17.299337], [4.701997, 6.291034, 17.965432], [3.3586, 0.482644, 18.555604], [4.701997, 2.700612, 19.188815], [3.3586, 4.92499, 19.835748], [4.701997, 7.198304, 20.455529], [0.671807, 1.362302, 0.320441], [2.015203, 3.58027, 0.953652], [0.671807, 5.832261, 1.543824], [2.015203, 0.027043, 2.209919], [0.671807, 2.21036, 2.887949], [2.015203, 4.54412, 3.4578], [0.671807, 6.694467, 4.010562], [2.015203, 2.664277, 5.107683], [2.015203, 5.428828, 15.498694], [3.3586, 1.398637, 14.401573], [2.015203, 3.548984, 13.848811], [3.3586, 5.882744, 13.27896], [2.015203, 8.066061, 12.600929], [3.3586, 2.260843, 11.934835], [2.015203, 4.512834, 11.344663], [3.3586, 6.730802, 10.711452], [2.015203, 0.8948, 10.064519], [3.3586, 3.168114, 9.444737], [2.015203, 5.392493, 8.797804], [3.3586, 7.61046, 8.164593], [2.015203, 1.80207, 7.574421], [3.3586, 4.057234, 6.908327], [2.015203, 6.240551, 6.230296], [3.3586, 0.51393, 5.660445], [6.045394, 7.579174, 16.051456], [7.388791, 1.852554, 16.621307], [6.045394, 4.03587, 17.299337], [7.388791, 6.291034, 17.965432], [6.045394, 0.482644, 18.555604], [7.388791, 2.700612, 19.188815], [6.045394, 4.92499, 19.835748], [7.388791, 7.198304, 20.455529], [3.3586, 1.362302, 0.320441], [4.701997, 3.58027, 0.953652], [3.3586, 5.832261, 1.543824], [4.701997, 0.027043, 2.209919], [3.3586, 2.21036, 2.887949], [4.701997, 4.54412, 3.4578], [3.3586, 6.694467, 4.010562], [4.701997, 2.664277, 5.107683], [4.701997, 5.428828, 15.498694], [6.045394, 1.398637, 14.401573], [4.701997, 3.548984, 13.848811], [6.045394, 5.882744, 13.27896], [4.701997, 8.066061, 12.600929], [6.045394, 2.260843, 11.934835], [4.701997, 4.512834, 11.344663], [6.045394, 6.730802, 10.711452], [4.701997, 0.8948, 10.064519], [6.045394, 3.168114, 9.444737], [4.701997, 5.392493, 8.797804], [6.045394, 7.61046, 8.164593], [4.701997, 1.80207, 7.574421], [6.045394, 4.057234, 6.908327], [4.701997, 6.240551, 6.230296], [6.045394, 0.51393, 5.660445], [0.671807, 7.579174, 16.051456], [2.015203, 1.852554, 16.621307], [0.671807, 4.03587, 17.299337], [2.015203, 6.291034, 17.965432], [0.671807, 0.482644, 18.555604], [2.015203, 2.700612, 19.188815], [0.671807, 4.92499, 19.835748], [2.015203, 7.198304, 20.455529], [6.045394, 1.362302, 0.320441], [7.388791, 3.58027, 0.953652], [6.045394, 5.832261, 1.543824], [7.388791, 0.027043, 2.209919], [6.045394, 2.21036, 2.887949], [7.388791, 4.54412, 3.4578], [6.045394, 6.694467, 4.010562], [7.388791, 2.664277, 5.107683], [7.388791, 5.428828, 15.498694], [0.671807, 1.398637, 14.401573], [7.388791, 3.548984, 13.848811], [0.671807, 5.882744, 13.27896], [7.388791, 8.066061, 12.600929], [0.671807, 2.260843, 11.934835], [7.388791, 4.512834, 11.344663], [0.671807, 6.730802, 10.711452], [7.388791, 0.8948, 10.064519], [0.671807, 3.168114, 9.444737], [7.388791, 5.392493, 8.797804], [0.671807, 7.61046, 8.164593], [7.388791, 1.80207, 7.574421], [0.671807, 4.057234, 6.908327], [7.388791, 6.240551, 6.230296], [0.671807, 0.51393, 5.660445]]}, "relaxed_by_dft_angstrom": {"symbols": ["Rh", "Rh", "Rh", "Rh", "Rh", "Rh", "Rh", "Rh", "Rh", "Rh", "Rh", "Rh", "Rh", "Rh", "Rh", "Rh", "Rh", "Rh", "Rh", "Rh", "Rh", "Rh", "Rh", "Rh", "Rh", "Rh", "Rh", "Rh", "Rh", "Rh", "Rh", "Rh", "Rh", "Rh", "Rh", "Rh", "Rh", "Rh", "Rh", "Rh", "Rh", "Rh", "Rh", "Rh", "Rh", "Rh", "Rh", "Rh", "Rh", "Rh", "Rh", "Rh", "Rh", "Rh", "Rh", "Rh", "Rh", "Rh", "Rh", "Rh", "Rh", "Rh", "Rh", "Rh", "Rh", "Rh", "Rh", "Rh", "Rh", "Rh", "Rh", "Rh", "Rh", "Rh", "Rh", "Rh", "Rh", "Rh", "Rh", "Rh", "Rh", "Rh", "Rh", "Rh", "Rh", "Rh", "Rh", "Rh", "Rh", "Rh", "Rh", "Rh", "Rh", "Rh", "Rh", "Rh"], "cell": [[8.060381, 0.0, 0.0], [0.0, 8.060381, 0.0], [0.0, 0.0, 20.782022]], "positions": [[3.3586, 7.581341, 16.048625], [4.701997, 1.863163, 16.630248], [3.3586, 4.046292, 17.308897], [4.701997, 6.29341, 17.966564], [3.3586, 0.483321, 18.555436], [4.701997, 2.701338, 19.191984], [3.3586, 4.923671, 19.841101], [4.701997, 7.199623, 20.450177], [0.671807, 1.361575, 0.317271], [2.015203, 3.579593, 0.95382], [0.671807, 5.829884, 1.542692], [2.015203, 0.016621, 2.200359], [0.671807, 2.199751, 2.879008], [2.015203, 4.541954, 3.460631], [0.671807, 6.699629, 4.013869], [2.015203, 2.669439, 5.104376], [2.015203, 5.423666, 15.495387], [3.3586, 1.393475, 14.40488], [2.015203, 3.551151, 13.851642], [3.3586, 5.893353, 13.270019], [2.015203, 8.076483, 12.59137], [3.3586, 2.26322, 11.933703], [2.015203, 4.513511, 11.344831], [3.3586, 6.731529, 10.708282], [2.015203, 0.893481, 10.059166], [3.3586, 3.169433, 9.45009], [2.015203, 5.391766, 8.800973], [3.3586, 7.609784, 8.164425], [2.015203, 1.799694, 7.575553], [3.3586, 4.046812, 6.917886], [2.015203, 6.229941, 6.239237], [3.3586, 0.511763, 5.657614], [6.045394, 7.581341, 16.048625], [7.388791, 1.863163, 16.630248], [6.045394, 4.046292, 17.308897], [7.388791, 6.29341, 17.966564], [6.045394, 0.483321, 18.555436], [7.388791, 2.701338, 19.191984], [6.045394, 4.923671, 19.841101], [7.388791, 7.199623, 20.450177], [3.3586, 1.361575, 0.317271], [4.701997, 3.579593, 0.95382], [3.3586, 5.829884, 1.542692], [4.701997, 0.016621, 2.200359], [3.3586, 2.199751, 2.879008], [4.701997, 4.541954, 3.460631], [3.3586, 6.699629, 4.013869], [4.701997, 2.669439, 5.104376], [4.701997, 5.423666, 15.495387], [6.045394, 1.393475, 14.40488], [4.701997, 3.551151, 13.851642], [6.045394, 5.893353, 13.270019], [4.701997, 8.076483, 12.59137], [6.045394, 2.26322, 11.933703], [4.701997, 4.513511, 11.344831], [6.045394, 6.731529, 10.708282], [4.701997, 0.893481, 10.059166], [6.045394, 3.169433, 9.45009], [4.701997, 5.391766, 8.800973], [6.045394, 7.609784, 8.164425], [4.701997, 1.799694, 7.575553], [6.045394, 4.046812, 6.917886], [4.701997, 6.229941, 6.239237], [6.045394, 0.511763, 5.657614], [0.671807, 7.581341, 16.048625], [2.015203, 1.863163, 16.630248], [0.671807, 4.046292, 17.308897], [2.015203, 6.29341, 17.966564], [0.671807, 0.483321, 18.555436], [2.015203, 2.701338, 19.191984], [0.671807, 4.923671, 19.841101], [2.015203, 7.199623, 20.450177], [6.045394, 1.361575, 0.317271], [7.388791, 3.579593, 0.95382], [6.045394, 5.829884, 1.542692], [7.388791, 0.016621, 2.200359], [6.045394, 2.199751, 2.879008], [7.388791, 4.541954, 3.460631], [6.045394, 6.699629, 4.013869], [7.388791, 2.669439, 5.104376], [7.388791, 5.423666, 15.495387], [0.671807, 1.393475, 14.40488], [7.388791, 3.551151, 13.851642], [0.671807, 5.893353, 13.270019], [7.388791, 8.076483, 12.59137], [0.671807, 2.26322, 11.933703], [7.388791, 4.513511, 11.344831], [0.671807, 6.731529, 10.708282], [7.388791, 0.893481, 10.059166], [0.671807, 3.169433, 9.45009], [7.388791, 5.391766, 8.800973], [0.671807, 7.609784, 8.164425], [7.388791, 1.799694, 7.575553], [0.671807, 4.046812, 6.917886], [7.388791, 6.229941, 6.239237], [0.671807, 0.511763, 5.657614]]}}, {"cell": "Σ9(221) tilt boundary with one P", "site": "interstitial, with like sites only 2.69 Å apart, 8 neighbours at 2.19–2.55 Å and the next at 3.38", "energy_from_the_grain_eV": -1.843, "k_mesh": [4, 4, 2], "energy_eV": -616617.6392214567, "stress_GPa": [[-1.191, -0.0, -0.0], [-0.0, -2.2205, 0.2375], [-0.0, 0.2375, -4.0597]], "total_site_moment_bohr_magnetons": 0.0, "start_made_by": "relaxation in the learned potential PET-OMat", "start_angstrom": {"symbols": ["Rh", "Rh", "Rh", "Rh", "Rh", "Rh", "Rh", "Rh", "Rh", "Rh", "Rh", "Rh", "Rh", "Rh", "Rh", "Rh", "Rh", "Rh", "Rh", "Rh", "Rh", "Rh", "Rh", "Rh", "Rh", "Rh", "Rh", "Rh", "Rh", "Rh", "Rh", "Rh", "Rh", "Rh", "Rh", "Rh", "Rh", "Rh", "Rh", "Rh", "Rh", "Rh", "Rh", "Rh", "Rh", "Rh", "Rh", "Rh", "Rh", "Rh", "Rh", "Rh", "Rh", "Rh", "Rh", "Rh", "Rh", "Rh", "Rh", "Rh", "Rh", "Rh", "Rh", "Rh", "Rh", "Rh", "Rh", "Rh", "Rh", "Rh", "Rh", "Rh", "Rh", "Rh", "Rh", "Rh", "Rh", "Rh", "Rh", "Rh", "Rh", "Rh", "Rh", "Rh", "Rh", "Rh", "Rh", "Rh", "Rh", "Rh", "Rh", "Rh", "Rh", "Rh", "Rh", "Rh", "P"], "cell": [[8.060381, 0.0, 0.0], [0.0, 8.060381, 0.0], [0.0, 0.0, 20.782022]], "positions": [[3.280269, 7.629188, 16.20644], [4.702471, 1.880051, 16.681361], [3.344788, 4.058765, 17.369991], [4.702471, 6.277303, 18.061235], [3.364369, 0.498527, 18.641122], [4.702471, 2.707496, 19.241391], [3.354071, 4.924002, 19.892571], [4.702471, 7.206392, 20.504488], [0.67228, 1.365408, 0.358821], [2.016367, 3.581165, 0.998677], [0.67228, 5.835527, 1.576975], [2.015176, 0.023519, 2.23386], [0.67228, 2.197853, 2.911841], [2.014982, 4.554239, 3.486838], [0.67228, 6.705104, 4.032093], [2.014509, 2.69008, 5.113715], [1.996168, 5.40952, 15.533635], [3.343022, 1.430536, 14.423921], [2.012034, 3.596407, 13.814032], [3.337021, 5.876137, 13.236314], [1.986425, 8.117748, 12.570115], [3.348407, 2.306388, 11.892764], [2.002982, 4.541349, 11.304888], [3.351323, 6.767101, 10.663006], [2.014873, 0.924974, 10.040787], [3.357401, 3.202115, 9.423327], [2.013571, 5.423835, 8.785217], [3.356655, 7.642328, 8.142896], [2.01471, 1.825536, 7.563088], [3.357483, 4.078979, 6.906148], [2.014486, 6.257321, 6.242079], [3.357251, 0.537189, 5.637627], [6.124673, 7.629188, 16.20644], [7.390613, 1.87772, 16.673277], [6.060154, 4.058765, 17.369991], [7.396771, 6.280934, 18.034256], [6.040573, 0.498527, 18.641122], [7.393046, 2.703954, 19.242497], [6.05087, 4.924002, 19.892571], [7.393248, 7.206078, 20.495675], [3.357838, 1.37161, 0.368544], [4.702471, 3.584706, 0.994027], [3.357621, 5.835105, 1.576511], [4.702471, 0.022028, 2.235184], [3.358024, 2.201236, 2.911721], [4.702471, 4.556804, 3.482107], [3.35808, 6.702819, 4.031768], [4.702471, 2.693324, 5.107751], [4.702471, 5.284354, 15.541763], [6.061919, 1.430536, 14.423921], [4.702471, 3.545456, 13.790386], [6.067921, 5.876137, 13.236314], [4.702471, 8.164655, 12.450116], [6.056535, 2.306388, 11.892764], [4.702471, 4.545504, 11.307528], [6.053618, 6.767101, 10.663006], [4.702471, 0.948335, 9.976291], [6.047541, 3.202115, 9.423327], [4.702471, 5.423995, 8.782682], [6.048287, 7.642328, 8.142896], [4.702471, 1.837388, 7.535257], [6.047459, 4.078979, 6.906148], [4.702471, 6.260912, 6.241829], [6.047691, 0.537189, 5.637627], [0.67228, 7.584852, 16.076337], [2.014328, 1.87772, 16.673277], [0.67228, 4.047499, 17.357528], [2.00817, 6.280934, 18.034256], [0.67228, 0.490543, 18.594079], [2.011895, 2.703954, 19.242497], [0.67228, 4.915077, 19.903142], [2.011694, 7.206078, 20.495675], [6.047104, 1.37161, 0.368544], [7.388574, 3.581165, 0.998677], [6.04732, 5.835105, 1.576511], [7.389765, 0.023519, 2.23386], [6.046918, 2.201236, 2.911721], [7.38996, 4.554239, 3.486838], [6.046861, 6.702819, 4.031768], [7.390433, 2.69008, 5.113715], [7.408773, 5.40952, 15.533635], [0.67228, 1.428352, 14.420027], [7.392907, 3.596407, 13.814032], [0.67228, 5.924765, 13.271643], [7.418517, 8.117748, 12.570115], [0.67228, 2.296722, 11.917907], [7.40196, 4.541349, 11.304888], [0.67228, 6.766515, 10.690305], [7.390068, 0.924974, 10.040787], [0.67228, 3.191444, 9.419469], [7.39137, 5.423835, 8.785217], [0.67228, 7.6416, 8.148997], [7.390232, 1.825536, 7.563088], [0.67228, 4.075139, 6.905551], [7.390456, 6.257321, 6.242079], [0.67228, 0.536284, 5.645169], [4.702471, -0.702125, 14.499479]]}, "relaxed_by_dft_angstrom": {"symbols": ["Rh", "Rh", "Rh", "Rh", "Rh", "Rh", "Rh", "Rh", "Rh", "Rh", "Rh", "Rh", "Rh", "Rh", "Rh", "Rh", "Rh", "Rh", "Rh", "Rh", "Rh", "Rh", "Rh", "Rh", "Rh", "Rh", "Rh", "Rh", "Rh", "Rh", "Rh", "Rh", "Rh", "Rh", "Rh", "Rh", "Rh", "Rh", "Rh", "Rh", "Rh", "Rh", "Rh", "Rh", "Rh", "Rh", "Rh", "Rh", "Rh", "Rh", "Rh", "Rh", "Rh", "Rh", "Rh", "Rh", "Rh", "Rh", "Rh", "Rh", "Rh", "Rh", "Rh", "Rh", "Rh", "Rh", "Rh", "Rh", "Rh", "Rh", "Rh", "Rh", "Rh", "Rh", "Rh", "Rh", "Rh", "Rh", "Rh", "Rh", "Rh", "Rh", "Rh", "Rh", "Rh", "Rh", "Rh", "Rh", "Rh", "Rh", "Rh", "Rh", "Rh", "Rh", "Rh", "Rh", "P"], "cell": [[8.060381, 0.0, 0.0], [0.0, 8.060381, 0.0], [0.0, 0.0, 20.782022]], "positions": [[3.282637, 7.630806, 16.202057], [4.702471, 1.869373, 16.689904], [3.34259, 4.051652, 17.366678], [4.702471, 6.277689, 18.055728], [3.364501, 0.493421, 18.647919], [4.702471, 2.703799, 19.244206], [3.352594, 4.92252, 19.890249], [4.702471, 7.204168, 20.509374], [0.67228, 1.365103, 0.358721], [2.016835, 3.581051, 1.000973], [0.67228, 5.833673, 1.57918], [2.014971, 0.022468, 2.234584], [0.67228, 2.196691, 2.909389], [2.014625, 4.553006, 3.488993], [0.67228, 6.70444, 4.032559], [2.012354, 2.689564, 5.114624], [1.999029, 5.404076, 15.538632], [3.338133, 1.445803, 14.418785], [2.010672, 3.600867, 13.811897], [3.338775, 5.875778, 13.232364], [1.986045, 8.118381, 12.571994], [3.346413, 2.308627, 11.894074], [2.000193, 4.543393, 11.301249], [3.352321, 6.768732, 10.665103], [2.017127, 0.926928, 10.040576], [3.357651, 3.200723, 9.421529], [2.013001, 5.42425, 8.785397], [3.356329, 7.642818, 8.142906], [2.014972, 1.826823, 7.561458], [3.357491, 4.08312, 6.904237], [2.015031, 6.25858, 6.241437], [3.357156, 0.538431, 5.636291], [6.122305, 7.630806, 16.202057], [7.385608, 1.871495, 16.673252], [6.062351, 4.051652, 17.366678], [7.39269, 6.283853, 18.032477], [6.04044, 0.493421, 18.647919], [7.393899, 2.701903, 19.241363], [6.052347, 4.92252, 19.890249], [7.393642, 7.204827, 20.499375], [3.357929, 1.37225, 0.373817], [4.702471, 3.586243, 0.993298], [3.357035, 5.833273, 1.57704], [4.702471, 0.022671, 2.240436], [3.356998, 2.201782, 2.91438], [4.702471, 4.558309, 3.484072], [3.356892, 6.70142, 4.031561], [4.702471, 2.694522, 5.106684], [4.702471, 5.28308, 15.542833], [6.066808, 1.445803, 14.418785], [4.702471, 3.552827, 13.786788], [6.066166, 5.875778, 13.232364], [4.702471, 8.164306, 12.465986], [6.058528, 2.308627, 11.894074], [4.702471, 4.543244, 11.30033], [6.05262, 6.768732, 10.665103], [4.702471, 0.949059, 9.980359], [6.047291, 3.200723, 9.421529], [4.702471, 5.424421, 8.779829], [6.048613, 7.642818, 8.142906], [4.702471, 1.838624, 7.529631], [6.04745, 4.08312, 6.904237], [4.702471, 6.266093, 6.240345], [6.047786, 0.538431, 5.636291], [0.67228, 7.573447, 16.061134], [2.019333, 1.871495, 16.673252], [0.67228, 4.042177, 17.359423], [2.012252, 6.283853, 18.032477], [0.67228, 0.483309, 18.593612], [2.011043, 2.701903, 19.241363], [0.67228, 4.91683, 19.900929], [2.011299, 7.204827, 20.499375], [6.047013, 1.37225, 0.373817], [7.388107, 3.581051, 1.000973], [6.047907, 5.833273, 1.57704], [7.389971, 0.022468, 2.234584], [6.047943, 2.201782, 2.91438], [7.390316, 4.553006, 3.488993], [6.048049, 6.70142, 4.031561], [7.392588, 2.689564, 5.114624], [7.405913, 5.404076, 15.538632], [0.67228, 1.432269, 14.421456], [7.394269, 3.600867, 13.811897], [0.67228, 5.934157, 13.283394], [7.418896, 8.118381, 12.571994], [0.67228, 2.302003, 11.91361], [7.404748, 4.543393, 11.301249], [0.67228, 6.768225, 10.692563], [7.387814, 0.926928, 10.040576], [0.67228, 3.187715, 9.410723], [7.391941, 5.42425, 8.785397], [0.67228, 7.643664, 8.14922], [7.38997, 1.826823, 7.561458], [0.67228, 4.079577, 6.902414], [7.389911, 6.25858, 6.241437], [0.67228, 0.53502, 5.645738], [4.702471, -0.709894, 14.498962]]}}, {"cell": "Σ9(221) tilt boundary with one P", "site": "in place of one Rh, 0.1 Å from site 1, with like sites only 2.69 Å apart, 10 neighbours at 2.27–2.76 Å and the next at 3.68", "energy_from_the_grain_eV": -1.176, "k_mesh": [4, 4, 2], "energy_eV": -610201.7931052682, "stress_GPa": [[0.3212, -0.0, 0.0], [-0.0, 0.0346, 0.5415], [0.0, 0.5415, 0.9427]], "total_site_moment_bohr_magnetons": 0.0, "start_made_by": "relaxation in the learned potential PET-OMat", "start_angstrom": {"symbols": ["Rh", "Rh", "Rh", "Rh", "Rh", "Rh", "Rh", "Rh", "Rh", "Rh", "Rh", "Rh", "Rh", "Rh", "Rh", "Rh", "P", "Rh", "Rh", "Rh", "Rh", "Rh", "Rh", "Rh", "Rh", "Rh", "Rh", "Rh", "Rh", "Rh", "Rh", "Rh", "Rh", "Rh", "Rh", "Rh", "Rh", "Rh", "Rh", "Rh", "Rh", "Rh", "Rh", "Rh", "Rh", "Rh", "Rh", "Rh", "Rh", "Rh", "Rh", "Rh", "Rh", "Rh", "Rh", "Rh", "Rh", "Rh", "Rh", "Rh", "Rh", "Rh", "Rh", "Rh", "Rh", "Rh", "Rh", "Rh", "Rh", "Rh", "Rh", "Rh", "Rh", "Rh", "Rh", "Rh", "Rh", "Rh", "Rh", "Rh", "Rh", "Rh", "Rh", "Rh", "Rh", "Rh", "Rh", "Rh", "Rh", "Rh", "Rh", "Rh", "Rh", "Rh", "Rh", "Rh"], "cell": [[8.060381, 0.0, 0.0], [0.0, 8.060381, 0.0], [0.0, 0.0, 20.782022]], "positions": [[3.354278, 7.482557, 15.943987], [4.712269, 1.821179, 16.641877], [3.32716, 4.032067, 17.185279], [4.713369, 6.257533, 17.950677], [3.360427, 0.442237, 18.532133], [4.692775, 2.67485, 19.180167], [3.356386, 4.895223, 19.809247], [4.701651, 7.173546, 20.437155], [0.675567, 1.342292, 0.308674], [2.016147, 3.560348, 0.929746], [0.672604, 5.810374, 1.530712], [2.016147, -0.00589, 2.180184], [0.673987, 2.181225, 2.878435], [2.016147, 4.530966, 3.441919], [0.675058, 6.691419, 4.016573], [2.016147, 2.683365, 5.109198], [2.016147, 5.552728, 15.557567], [3.353679, 1.427219, 14.417163], [2.016147, 3.70251, 14.246234], [3.344156, 5.969715, 13.404308], [2.016147, 8.124876, 12.593647], [3.340762, 2.303305, 11.961637], [2.016147, 4.554441, 11.453559], [3.356801, 6.759475, 10.73563], [2.016147, 0.926916, 10.075595], [3.352056, 3.20483, 9.477605], [2.016147, 5.416231, 8.832995], [3.358604, 7.634377, 8.182961], [2.016147, 1.82492, 7.588174], [3.358187, 4.06798, 6.929502], [2.016147, 6.252722, 6.263392], [3.358632, 0.521841, 5.665737], [6.046338, 7.575282, 16.015763], [7.380407, 1.821179, 16.641877], [6.046338, 3.991632, 17.311854], [7.379307, 6.257533, 17.950677], [6.046338, 0.448388, 18.542723], [7.399901, 2.67485, 19.180167], [6.046338, 4.89496, 19.832707], [7.391025, 7.173546, 20.437155], [3.356727, 1.342292, 0.308674], [4.700134, 3.56082, 0.944116], [3.359691, 5.810374, 1.530712], [4.705892, 0.003274, 2.186678], [3.358308, 2.181225, 2.878435], [4.70211, 4.534258, 3.44844], [3.357237, 6.691419, 4.016573], [4.701171, 2.68399, 5.110824], [4.769886, 5.373337, 15.506775], [6.046338, 1.43229, 14.412075], [4.708835, 3.57037, 13.821591], [6.046338, 5.936627, 13.270615], [4.705093, 8.111438, 12.606244], [6.046338, 2.294692, 11.936353], [4.697675, 4.551233, 11.361586], [6.046338, 6.760769, 10.718875], [4.697356, 0.926332, 10.078517], [6.046338, 3.198146, 9.461338], [4.700474, 5.417495, 8.815271], [6.046338, 7.644796, 8.189449], [4.701523, 1.828075, 7.589387], [6.046338, 4.068674, 6.925092], [4.703941, 6.255806, 6.254057], [6.046338, 0.525457, 5.666728], [0.678017, 7.482557, 15.943987], [2.016147, 1.771953, 16.633518], [0.705135, 4.032067, 17.185279], [2.016147, 6.263853, 17.929667], [0.671868, 0.442237, 18.532133], [2.016147, 2.674128, 19.149266], [0.675909, 4.895223, 19.809247], [2.016147, 7.17616, 20.435959], [6.046338, 1.349962, 0.292831], [7.392541, 3.56082, 0.944116], [6.046338, 5.812088, 1.537616], [7.386784, 0.003274, 2.186678], [6.046338, 2.184235, 2.8819], [7.390566, 4.534258, 3.44844], [6.046338, 6.695494, 4.016694], [7.391505, 2.68399, 5.110824], [7.322789, 5.373337, 15.506775], [0.678615, 1.427219, 14.417163], [7.383841, 3.57037, 13.821591], [0.688139, 5.969715, 13.404308], [7.387583, 8.111438, 12.606244], [0.691533, 2.303305, 11.961637], [7.395001, 4.551233, 11.361586], [0.675494, 6.759475, 10.73563], [7.39532, 0.926332, 10.078517], [0.680239, 3.20483, 9.477605], [7.392202, 5.417495, 8.815271], [0.673691, 7.634377, 8.182961], [7.391152, 1.828075, 7.589387], [0.674108, 4.06798, 6.929502], [7.388735, 6.255806, 6.254057], [0.673662, 0.521841, 5.665737]]}, "relaxed_by_dft_angstrom": {"symbols": ["Rh", "Rh", "Rh", "Rh", "Rh", "Rh", "Rh", "Rh", "Rh", "Rh", "Rh", "Rh", "Rh", "Rh", "Rh", "Rh", "P", "Rh", "Rh", "Rh", "Rh", "Rh", "Rh", "Rh", "Rh", "Rh", "Rh", "Rh", "Rh", "Rh", "Rh", "Rh", "Rh", "Rh", "Rh", "Rh", "Rh", "Rh", "Rh", "Rh", "Rh", "Rh", "Rh", "Rh", "Rh", "Rh", "Rh", "Rh", "Rh", "Rh", "Rh", "Rh", "Rh", "Rh", "Rh", "Rh", "Rh", "Rh", "Rh", "Rh", "Rh", "Rh", "Rh", "Rh", "Rh", "Rh", "Rh", "Rh", "Rh", "Rh", "Rh", "Rh", "Rh", "Rh", "Rh", "Rh", "Rh", "Rh", "Rh", "Rh", "Rh", "Rh", "Rh", "Rh", "Rh", "Rh", "Rh", "Rh", "Rh", "Rh", "Rh", "Rh", "Rh", "Rh", "Rh", "Rh"], "cell": [[8.060381, 0.0, 0.0], [0.0, 8.060381, 0.0], [0.0, 0.0, 20.782022]], "positions": [[3.362335, 7.486244, 15.950433], [4.715142, 1.810382, 16.639347], [3.329022, 4.021539, 17.185867], [4.712523, 6.249034, 17.950273], [3.359792, 0.442385, 18.535566], [4.692147, 2.674099, 19.175477], [3.354051, 4.895839, 19.806162], [4.701079, 7.171824, 20.439029], [0.675397, 1.340553, 0.306962], [2.016147, 3.56038, 0.926936], [0.671671, 5.807902, 1.53009], [2.016147, -0.004861, 2.187227], [0.674246, 2.181966, 2.877481], [2.016147, 4.530919, 3.440174], [0.675179, 6.691977, 4.017158], [2.016147, 2.686145, 5.110967], [2.016147, 5.570081, 15.542337], [3.351615, 1.438289, 14.416078], [2.016147, 3.707046, 14.237665], [3.338078, 5.967563, 13.40151], [2.016147, 8.122329, 12.59824], [3.344126, 2.303542, 11.956406], [2.016147, 4.549323, 11.437876], [3.35763, 6.759131, 10.738881], [2.016147, 0.925585, 10.07839], [3.352795, 3.205431, 9.477348], [2.016147, 5.420531, 8.834307], [3.357763, 7.635947, 8.181853], [2.016147, 1.827615, 7.591822], [3.358733, 4.072744, 6.929941], [2.016147, 6.25579, 6.263564], [3.357476, 0.524012, 5.669482], [6.046338, 7.573568, 16.020357], [7.377534, 1.810382, 16.639347], [6.046338, 3.988336, 17.315933], [7.380153, 6.249034, 17.950273], [6.046338, 0.444988, 18.543808], [7.400529, 2.674099, 19.175477], [6.046338, 4.894173, 19.833929], [7.391597, 7.171824, 20.439029], [3.356898, 1.340553, 0.306962], [4.699525, 3.560301, 0.942889], [3.360624, 5.807902, 1.53009], [4.705789, 0.004899, 2.188468], [3.358049, 2.181966, 2.877481], [4.702293, 4.534725, 3.449981], [3.357116, 6.691977, 4.017158], [4.700645, 2.684956, 5.111082], [4.766559, 5.372307, 15.507079], [6.046338, 1.43427, 14.413813], [4.710759, 3.568, 13.816923], [6.046338, 5.939466, 13.281532], [4.70288, 8.111227, 12.607779], [6.046338, 2.295893, 11.935867], [4.69666, 4.549762, 11.362157], [6.046338, 6.75993, 10.724934], [4.697512, 0.92641, 10.078184], [6.046338, 3.197432, 9.459682], [4.701502, 5.419856, 8.81788], [6.046338, 7.646378, 8.190653], [4.702289, 1.831898, 7.588959], [6.046338, 4.075317, 6.924328], [4.704051, 6.258585, 6.252746], [6.046338, 0.525973, 5.669], [0.66996, 7.486244, 15.950433], [2.016147, 1.765241, 16.637049], [0.703273, 4.021539, 17.185867], [2.016147, 6.260769, 17.919914], [0.672503, 0.442385, 18.535566], [2.016147, 2.672788, 19.150351], [0.678244, 4.895839, 19.806162], [2.016147, 7.172266, 20.436673], [6.046338, 1.345601, 0.293478], [7.393151, 3.560301, 0.942889], [6.046338, 5.808915, 1.53834], [7.386887, 0.004899, 2.188468], [6.046338, 2.187323, 2.884951], [7.390382, 4.534725, 3.449981], [6.046338, 6.696895, 4.016082], [7.39203, 2.684956, 5.111082], [7.326116, 5.372307, 15.507079], [0.68068, 1.438289, 14.416078], [7.381917, 3.568, 13.816923], [0.694217, 5.967563, 13.40151], [7.389796, 8.111227, 12.607779], [0.688169, 2.303542, 11.956406], [7.396016, 4.549762, 11.362157], [0.674665, 6.759131, 10.738881], [7.395163, 0.92641, 10.078184], [0.6795, 3.205431, 9.477348], [7.391174, 5.419856, 8.81788], [0.674532, 7.635947, 8.181853], [7.390387, 1.831898, 7.588959], [0.673562, 4.072744, 6.929941], [7.388625, 6.258585, 6.252746], [0.674818, 0.524012, 5.669482]]}}, {"cell": "clean Σ5(100) twist boundary", "k_mesh": [4, 4, 2], "energy_eV": -641516.1895458375, "stress_GPa": [[0.8023, 0.0, -0.0], [0.0, 0.8023, -0.0], [-0.0, -0.0, -0.1472]], "total_site_moment_bohr_magnetons": 0.0, "start_made_by": "relaxation in the learned potential PET-OMat", "start_angstrom": {"symbols": ["Rh", "Rh", "Rh", "Rh", "Rh", "Rh", "Rh", "Rh", "Rh", "Rh", "Rh", "Rh", "Rh", "Rh", "Rh", "Rh", "Rh", "Rh", "Rh", "Rh", "Rh", "Rh", "Rh", "Rh", "Rh", "Rh", "Rh", "Rh", "Rh", "Rh", "Rh", "Rh", "Rh", "Rh", "Rh", "Rh", "Rh", "Rh", "Rh", "Rh", "Rh", "Rh", "Rh", "Rh", "Rh", "Rh", "Rh", "Rh", "Rh", "Rh", "Rh", "Rh", "Rh", "Rh", "Rh", "Rh", "Rh", "Rh", "Rh", "Rh", "Rh", "Rh", "Rh", "Rh", "Rh", "Rh", "Rh", "Rh", "Rh", "Rh", "Rh", "Rh", "Rh", "Rh", "Rh", "Rh", "Rh", "Rh", "Rh", "Rh", "Rh", "Rh", "Rh", "Rh", "Rh", "Rh", "Rh", "Rh", "Rh", "Rh", "Rh", "Rh", "Rh", "Rh", "Rh", "Rh", "Rh", "Rh", "Rh", "Rh"], "cell": [[8.060381, -2.686794, 0.0], [2.686794, 8.060381, 0.0], [0.0, 0.0, 19.503282]], "positions": [[8.083359, 2.701958, 15.791338], [2.668111, 2.695696, 15.791338], [2.692072, 5.36479, 15.791338], [8.062528, -2.67476, 15.519738], [8.059397, 0.032864, 15.791338], [9.422802, 4.045449, 17.599945], [4.035563, 4.025347, 17.599945], [6.715907, 1.372307, 17.599945], [1.328668, 1.352205, 17.599945], [1.345544, 4.042224, 17.627482], [0.002148, 0.012033, 0.010569], [8.048191, 0.004111, 0.010569], [8.054606, 2.713164, 0.010569], [2.696864, 2.68449, 0.010569], [2.703279, 5.393543, 0.010569], [1.328668, 1.352205, 1.924476], [1.345544, 4.042224, 1.896938], [9.422802, 4.045449, 1.924476], [4.035563, 4.025347, 1.924476], [6.715907, 1.372307, 1.924476], [2.668111, 2.695696, 3.733082], [2.692072, 5.36479, 3.733082], [5.375735, 2.698827, 4.004682], [8.059397, 0.032864, 3.733082], [8.083359, 2.701958, 3.733082], [2.972624, 6.206444, 13.484723], [7.778846, -0.80879, 13.484723], [7.241705, 2.98251, 13.484723], [9.405925, 1.35543, 13.756323], [3.509765, 2.415144, 13.484723], [7.537876, 1.098317, 11.676117], [1.602657, 2.174174, 11.676117], [9.148812, 3.22348, 11.676117], [3.213594, 4.299337, 11.676117], [5.375735, 2.698827, 11.64858], [9.405925, 1.35543, 9.76221], [3.480039, 2.423431, 9.76221], [2.964337, 6.176718, 9.76221], [7.787133, -0.779064, 9.76221], [7.271431, 2.974223, 9.76221], [3.213594, 4.299337, 7.848304], [8.062528, -2.67476, 7.875841], [7.537876, 1.098317, 7.848304], [1.602657, 2.174174, 7.848304], [9.148812, 3.22348, 7.848304], [7.778846, -0.80879, 6.039697], [7.241705, 2.98251, 6.039697], [9.405925, 1.35543, 5.768097], [3.509765, 2.415144, 6.039697], [2.972624, 6.206444, 6.039697], [2.709772, 0.015165, 15.791338], [8.041698, 5.382489, 15.791338], [5.378866, -0.008797, 15.791338], [5.375735, 2.698827, 15.519738], [5.372603, 5.406451, 15.791338], [4.049214, 1.358655, 17.599945], [6.722357, -1.34824, 17.599945], [4.029113, 6.745894, 17.599945], [6.702255, 4.038999, 17.599945], [4.032338, -1.331364, 17.627482], [5.375735, 2.698827, 0.010569], [5.361397, 5.377698, 0.010569], [2.681018, 0.026371, 0.010569], [8.070451, 5.371283, 0.010569], [5.390072, 0.019956, 0.010569], [6.702255, 4.038999, 1.924476], [4.032338, -1.331364, 1.896938], [4.049214, 1.358655, 1.924476], [6.722357, -1.34824, 1.924476], [4.029113, 6.745894, 1.924476], [8.041698, 5.382489, 3.733082], [5.378866, -0.008797, 3.733082], [8.062528, -2.67476, 4.004682], [5.372603, 5.406451, 3.733082], [2.709772, 0.015165, 3.733082], [5.659418, 0.832857, 13.484723], [5.092052, 4.564797, 13.484723], [1.868117, 0.295716, 13.484723], [4.032338, -1.331364, 13.756323], [8.883352, 5.101938, 13.484723], [4.851082, 6.471904, 11.676117], [6.976245, 4.860968, 11.676117], [3.775225, 0.536686, 11.676117], [5.900388, -1.07425, 11.676117], [8.062528, -2.67476, 11.64858], [4.032338, -1.331364, 9.76221], [8.853626, 5.110225, 9.76221], [5.65113, 0.803131, 9.76221], [5.100339, 4.594523, 9.76221], [1.897844, 0.287429, 9.76221], [5.900388, -1.07425, 7.848304], [5.375735, 2.698827, 7.875841], [4.851082, 6.471904, 7.848304], [6.976245, 4.860968, 7.848304], [3.775225, 0.536686, 7.848304], [5.092052, 4.564797, 6.039697], [1.868117, 0.295716, 6.039697], [4.032338, -1.331364, 5.768097], [8.883352, 5.101938, 6.039697], [5.659418, 0.832857, 6.039697]]}, "relaxed_by_dft_angstrom": {"symbols": ["Rh", "Rh", "Rh", "Rh", "Rh", "Rh", "Rh", "Rh", "Rh", "Rh", "Rh", "Rh", "Rh", "Rh", "Rh", "Rh", "Rh", "Rh", "Rh", "Rh", "Rh", "Rh", "Rh", "Rh", "Rh", "Rh", "Rh", "Rh", "Rh", "Rh", "Rh", "Rh", "Rh", "Rh", "Rh", "Rh", "Rh", "Rh", "Rh", "Rh", "Rh", "Rh", "Rh", "Rh", "Rh", "Rh", "Rh", "Rh", "Rh", "Rh", "Rh", "Rh", "Rh", "Rh", "Rh", "Rh", "Rh", "Rh", "Rh", "Rh", "Rh", "Rh", "Rh", "Rh", "Rh", "Rh", "Rh", "Rh", "Rh", "Rh", "Rh", "Rh", "Rh", "Rh", "Rh", "Rh", "Rh", "Rh", "Rh", "Rh", "Rh", "Rh", "Rh", "Rh", "Rh", "Rh", "Rh", "Rh", "Rh", "Rh", "Rh", "Rh", "Rh", "Rh", "Rh", "Rh", "Rh", "Rh", "Rh", "Rh"], "cell": [[8.060381, -2.686794, 0.0], [2.686794, 8.060381, 0.0], [0.0, 0.0, 19.503282]], "positions": [[8.09272, 2.694908, 15.78222], [2.65875, 2.702746, 15.78222], [2.685023, 5.35543, 15.78222], [8.062528, -2.674761, 15.528626], [8.066447, 0.042224, 15.78222], [9.417969, 4.045945, 17.601695], [4.03606, 4.030181, 17.601695], [6.71541, 1.367473, 17.601695], [1.333501, 1.351709, 17.601695], [1.345544, 4.042224, 17.639641], [0.002147, 0.012033, 0.010569], [8.04953, 7.3e-05, 0.010569], [8.050569, 2.711825, 0.010569], [2.700901, 2.685829, 0.010569], [2.701939, 5.397581, 0.010569], [1.333501, 1.351709, 1.922726], [1.345544, 4.042224, 1.884779], [9.417969, 4.045945, 1.922726], [4.03606, 4.030181, 1.922726], [6.71541, 1.367473, 1.922726], [2.65875, 2.702746, 3.7422], [2.685023, 5.35543, 3.7422], [5.375735, 2.698827, 3.995795], [8.066447, 0.042224, 3.7422], [8.09272, 2.694908, 3.7422], [2.9726, 6.218163, 13.493841], [7.778869, -0.820509, 13.493841], [7.229986, 2.982486, 13.493841], [9.405925, 1.35543, 13.747436], [3.521483, 2.415168, 13.493841], [7.535373, 1.094152, 11.674367], [1.606822, 2.171672, 11.674367], [9.144648, 3.225982, 11.674367], [3.216097, 4.303502, 11.674367], [5.375735, 2.698827, 11.63642], [9.405925, 1.35543, 9.76221], [3.477612, 2.426925, 9.76221], [2.960843, 6.174292, 9.76221], [7.790626, -0.776638, 9.76221], [7.273857, 2.970729, 9.76221], [3.216097, 4.303502, 7.850054], [8.062528, -2.674761, 7.888], [7.535373, 1.094152, 7.850054], [1.606822, 2.171672, 7.850054], [9.144648, 3.225982, 7.850054], [7.778869, -0.820509, 6.030579], [7.229986, 2.982486, 6.030579], [9.405925, 1.35543, 5.776985], [3.521483, 2.415168, 6.030579], [2.9726, 6.218163, 6.030579], [2.719132, 0.008115, 15.78222], [8.032337, 5.389539, 15.78222], [5.371816, -0.018158, 15.78222], [5.375735, 2.698827, 15.528626], [5.379654, 5.415812, 15.78222], [4.044381, 1.359152, 17.601695], [6.722853, -1.343407, 17.601695], [4.028616, 6.741061, 17.601695], [6.707088, 4.038502, 17.601695], [4.032338, -1.331364, 17.639641], [5.375735, 2.698827, 0.010569], [5.362737, 5.373661, 0.010569], [2.676981, 0.025032, 0.010569], [8.074489, 5.372622, 0.010569], [5.388733, 0.023993, 0.010569], [6.707088, 4.038502, 1.922726], [4.032338, -1.331364, 1.884779], [4.044381, 1.359152, 1.922726], [6.722853, -1.343407, 1.922726], [4.028616, 6.741061, 1.922726], [8.032337, 5.389539, 3.7422], [5.371816, -0.018158, 3.7422], [8.062528, -2.674761, 3.995795], [5.379654, 5.415812, 3.7422], [2.719132, 0.008115, 3.7422], [5.659394, 0.844576, 13.493841], [5.092076, 4.553078, 13.493841], [1.856399, 0.295693, 13.493841], [4.032338, -1.331364, 13.747436], [8.895071, 5.101961, 13.493841], [4.84858, 6.46774, 11.674367], [6.98041, 4.858465, 11.674367], [3.77106, 0.539189, 11.674367], [5.90289, -1.070086, 11.674367], [8.062528, -2.674761, 11.63642], [4.032338, -1.331364, 9.76221], [8.8512, 5.113719, 9.76221], [5.647637, 0.800705, 9.76221], [5.103833, 4.596949, 9.76221], [1.90027, 0.283935, 9.76221], [5.90289, -1.070086, 7.850054], [5.375735, 2.698827, 7.888], [4.84858, 6.46774, 7.850054], [6.98041, 4.858465, 7.850054], [3.77106, 0.539189, 7.850054], [5.092076, 4.553078, 6.030579], [1.856399, 0.295693, 6.030579], [4.032338, -1.331364, 5.776985], [8.895071, 5.101961, 6.030579], [5.659394, 0.844576, 6.030579]]}}, {"cell": "Σ5(100) twist boundary with one P", "site": "interstitial, with like sites only 2.57 Å apart, 10 neighbours at 2.24–3.01 Å and the next at 3.97", "energy_from_the_grain_eV": -1.486, "k_mesh": [4, 4, 2], "energy_eV": -642277.146319781, "stress_GPa": [[-1.1493, -0.0502, 0.946], [-0.0502, -1.2831, -0.3153], [0.946, -0.3153, -2.4028]], "total_site_moment_bohr_magnetons": 0.0, "start_made_by": "relaxation in the learned potential PET-OMat", "start_angstrom": {"symbols": ["Rh", "Rh", "Rh", "Rh", "Rh", "Rh", "Rh", "Rh", "Rh", "Rh", "Rh", "Rh", "Rh", "Rh", "Rh", "Rh", "Rh", "Rh", "Rh", "Rh", "Rh", "Rh", "Rh", "Rh", "Rh", "Rh", "Rh", "Rh", "Rh", "Rh", "Rh", "Rh", "Rh", "Rh", "Rh", "Rh", "Rh", "Rh", "Rh", "Rh", "Rh", "Rh", "Rh", "Rh", "Rh", "Rh", "Rh", "Rh", "Rh", "Rh", "Rh", "Rh", "Rh", "Rh", "Rh", "Rh", "Rh", "Rh", "Rh", "Rh", "Rh", "Rh", "Rh", "Rh", "Rh", "Rh", "Rh", "Rh", "Rh", "Rh", "Rh", "Rh", "Rh", "Rh", "Rh", "Rh", "Rh", "Rh", "Rh", "Rh", "Rh", "Rh", "Rh", "Rh", "Rh", "Rh", "Rh", "Rh", "Rh", "Rh", "Rh", "Rh", "Rh", "Rh", "Rh", "Rh", "Rh", "Rh", "Rh", "Rh", "P"], "cell": [[8.060381, -2.686794, 0.0], [2.686794, 8.060381, 0.0], [0.0, 0.0, 19.503282]], "positions": [[8.22275, 2.6622, 15.748321], [2.796942, 2.648692, 15.809447], [2.843205, 5.289442, 15.730337], [8.159279, -2.697826, 15.560252], [8.234027, 0.004952, 15.784638], [9.56917, 3.994147, 17.575142], [4.19076, 3.983136, 17.586688], [6.865716, 1.314448, 17.5743], [1.47643, 1.300015, 17.595087], [1.511076, 4.007545, 17.620224], [0.169477, -0.048105, -0.001336], [8.205904, -0.045929, -0.015627], [8.228404, 2.638407, -0.032593], [2.861306, 2.63496, -0.013767], [2.864046, 5.354791, -0.006773], [1.494785, 1.316185, 1.882918], [1.514883, 3.995503, 1.847651], [9.574795, 3.976367, 1.898765], [4.214131, 3.961394, 1.866492], [6.887332, 1.305035, 1.905029], [2.828724, 2.649784, 3.686968], [2.824879, 5.23702, 3.777583], [5.505257, 2.638484, 3.929177], [8.262479, 0.010733, 3.727712], [8.231728, 2.651511, 3.762804], [2.815301, 6.292206, 13.486528], [7.611899, -0.777377, 13.543108], [7.100579, 3.036257, 13.528615], [9.310115, 1.400881, 13.714357], [3.372739, 2.456758, 13.467489], [7.377557, 1.143835, 11.702637], [1.451695, 2.216672, 11.698568], [8.993781, 3.276629, 11.684912], [3.058354, 4.360604, 11.690249], [5.216745, 2.772322, 11.656712], [9.224457, 1.418808, 9.802954], [3.31301, 2.484392, 9.787421], [2.8033, 6.242974, 9.779787], [7.631626, -0.707794, 9.789856], [7.081782, 3.020615, 9.806247], [3.026611, 4.357234, 7.907162], [7.868358, -2.579949, 7.935728], [7.354616, 1.149273, 7.868626], [1.426323, 2.251906, 7.90942], [8.924171, 3.281658, 7.944341], [7.569016, -0.757213, 5.998272], [7.086983, 3.033093, 6.01085], [9.260345, 1.386787, 5.844478], [3.347969, 2.476701, 6.086686], [2.648163, 6.262555, 6.115274], [2.84213, -0.02903, 15.752566], [8.167622, 5.34253, 15.808522], [5.525514, -0.081915, 15.733828], [5.473897, 2.67962, 15.56258], [5.544162, 5.382586, 15.790408], [4.189725, 1.303995, 17.578369], [6.880529, -1.392563, 17.588217], [4.177672, 6.690094, 17.585763], [6.852412, 3.990418, 17.592025], [4.194406, -1.365139, 17.625887], [5.553179, 2.642568, -0.029301], [5.524223, 5.336, -0.006133], [2.837805, -0.033148, -0.001623], [8.243261, 5.320563, -0.015636], [5.551483, -0.014413, -0.016202], [6.911118, 3.952676, 1.829314], [4.238804, -1.370097, 1.837926], [4.231164, 1.316959, 1.864235], [6.898525, -1.390195, 1.89334], [4.19284, 6.684656, 1.87781], [8.21612, 5.32089, 3.68518], [5.571919, -0.091513, 3.775382], [8.151357, -2.66421, 3.933753], [5.660082, 5.258582, 3.65838], [2.954862, 0.053132, 3.730498], [5.49721, 0.917226, 13.492297], [4.920181, 4.597116, 13.546599], [1.729957, 0.341695, 13.52437], [3.935341, -1.289846, 13.716685], [8.752881, 5.147444, 13.468414], [4.692998, 6.51832, 11.691174], [6.822613, 4.909666, 11.701795], [3.619943, 0.58551, 11.681849], [5.741498, -1.012887, 11.68872], [7.906851, -2.602621, 11.651049], [3.856634, -1.277157, 9.77499], [8.67919, 5.175254, 9.78929], [5.48918, 0.859648, 9.78928], [4.942717, 4.6619, 9.780427], [1.730947, 0.335804, 9.775277], [5.728522, -1.000194, 7.880315], [5.206475, 2.764973, 7.926002], [4.677601, 6.523069, 7.895845], [6.807446, 4.898817, 7.87489], [3.614962, 0.609459, 7.890737], [4.903389, 4.544183, 5.996071], [1.689069, 0.475064, 6.043156], [3.961848, -1.267707, 5.839902], [8.701098, 5.159231, 6.088474], [5.477917, 0.938922, 6.045942], [4.436914, 6.608943, 4.886827]]}, "relaxed_by_dft_angstrom": {"symbols": ["Rh", "Rh", "Rh", "Rh", "Rh", "Rh", "Rh", "Rh", "Rh", "Rh", "Rh", "Rh", "Rh", "Rh", "Rh", "Rh", "Rh", "Rh", "Rh", "Rh", "Rh", "Rh", "Rh", "Rh", "Rh", "Rh", "Rh", "Rh", "Rh", "Rh", "Rh", "Rh", "Rh", "Rh", "Rh", "Rh", "Rh", "Rh", "Rh", "Rh", "Rh", "Rh", "Rh", "Rh", "Rh", "Rh", "Rh", "Rh", "Rh", "Rh", "Rh", "Rh", "Rh", "Rh", "Rh", "Rh", "Rh", "Rh", "Rh", "Rh", "Rh", "Rh", "Rh", "Rh", "Rh", "Rh", "Rh", "Rh", "Rh", "Rh", "Rh", "Rh", "Rh", "Rh", "Rh", "Rh", "Rh", "Rh", "Rh", "Rh", "Rh", "Rh", "Rh", "Rh", "Rh", "Rh", "Rh", "Rh", "Rh", "Rh", "Rh", "Rh", "Rh", "Rh", "Rh", "Rh", "Rh", "Rh", "Rh", "Rh", "P"], "cell": [[8.060381, -2.686794, 0.0], [2.686794, 8.060381, 0.0], [0.0, 0.0, 19.503282]], "positions": [[8.289662, 2.644953, 15.732569], [2.898053, 2.613177, 15.832524], [2.942799, 5.240701, 15.696151], [8.236364, -2.72456, 15.605513], [8.336241, -0.022962, 15.770767], [9.655121, 3.959269, 17.573802], [4.276257, 3.960747, 17.591065], [6.952118, 1.284408, 17.569308], [1.561017, 1.273646, 17.600246], [1.597547, 3.982386, 17.614864], [0.257197, -0.079424, -0.003711], [8.283269, -0.06924, -0.015176], [8.312705, 2.604429, -0.028949], [2.942026, 2.611523, -0.011325], [2.946809, 5.329129, -0.005624], [1.575162, 1.288518, 1.875955], [1.593459, 3.972315, 1.860219], [9.653091, 3.945925, 1.894293], [4.298997, 3.938535, 1.870204], [6.965236, 1.279031, 1.91283], [2.921272, 2.613261, 3.666147], [2.907427, 5.194499, 3.789393], [5.576407, 2.610605, 3.88536], [8.358254, -0.017523, 3.744569], [8.293649, 2.644623, 3.777753], [2.716064, 6.330216, 13.502627], [7.501652, -0.754294, 13.578094], [7.036703, 3.062606, 13.544368], [9.231989, 1.424537, 13.668619], [3.270543, 2.489014, 13.444412], [7.290411, 1.171643, 11.707628], [1.363634, 2.242476, 11.696558], [8.910187, 3.306798, 11.676855], [2.976522, 4.393992, 11.685871], [5.132473, 2.804077, 11.662072], [9.134086, 1.448601, 9.80091], [3.234372, 2.514074, 9.784979], [2.722886, 6.272212, 9.780456], [7.552793, -0.677535, 9.789175], [6.993954, 3.044013, 9.802603], [2.945003, 4.389867, 7.90345], [7.793695, -2.553225, 7.920359], [7.27669, 1.175214, 7.860824], [1.345426, 2.268153, 7.907806], [8.860359, 3.309844, 7.937605], [7.4647, -0.732297, 5.966605], [7.033314, 3.064735, 5.995901], [9.186697, 1.407175, 5.888294], [3.252018, 2.503013, 6.107507], [2.569825, 6.294548, 6.088588], [2.909231, -0.044221, 15.736577], [8.268371, 5.306849, 15.831591], [5.627562, -0.129597, 15.698842], [5.550591, 2.65167, 15.608317], [5.646358, 5.353452, 15.77431], [4.275657, 1.271801, 17.580378], [6.964225, -1.416424, 17.594134], [4.264029, 6.660081, 17.577768], [6.93739, 3.964397, 17.600082], [4.2795, -1.389181, 17.616454], [5.643351, 2.612179, -0.027256], [5.606097, 5.311141, -0.006802], [2.924529, -0.067331, -0.003461], [8.323931, 5.299551, -0.013474], [5.632704, -0.037505, -0.015521], [6.979079, 3.936938, 1.836049], [4.314569, -1.393516, 1.853296], [4.30563, 1.281419, 1.865849], [6.980665, -1.413499, 1.88779], [4.279265, 6.656587, 1.879282], [8.302979, 5.290743, 3.666809], [5.670322, -0.134171, 3.807049], [8.210412, -2.686927, 3.892725], [5.741948, 5.237173, 3.685067], [3.025046, 0.036866, 3.746633], [5.398691, 0.956222, 13.50617], [4.81126, 4.61788, 13.580785], [1.667162, 0.369802, 13.540359], [3.857633, -1.264982, 13.671423], [8.650873, 5.179349, 13.445345], [4.605905, 6.546122, 11.699168], [6.732925, 4.933334, 11.703134], [3.536453, 0.615168, 11.676691], [5.660225, -0.981757, 11.682802], [7.824351, -2.570799, 11.660482], [3.767666, -1.249581, 9.777365], [8.602046, 5.206846, 9.787128], [5.4133, 0.887416, 9.78883], [4.861109, 4.691029, 9.779279], [1.641057, 0.360493, 9.777115], [5.648828, -0.969553, 7.885864], [5.129701, 2.793568, 7.913436], [4.59162, 6.552469, 7.894372], [6.726543, 4.921441, 7.879361], [3.53406, 0.635553, 7.897699], [4.811837, 4.559695, 5.984261], [1.623162, 0.504161, 6.027021], [3.900975, -1.250448, 5.88093], [8.613523, 5.187228, 6.106845], [5.384343, 0.973781, 6.029085], [4.436352, 6.607257, 4.886827]]}}, {"cell": "Σ5(100) twist boundary with one P", "site": "in place of one Rh, 0.3 Å from site 1, with like sites only 2.46 Å apart, 9 neighbours at 2.25–2.78 Å and the next at 3.20", "energy_from_the_grain_eV": -1.373, "k_mesh": [4, 4, 2], "energy_eV": -635861.8130267054, "stress_GPa": [[1.1066, -0.003, -1.0185], [-0.003, 1.3037, 0.1464], [-1.0185, 0.1464, 0.5466]], "total_site_moment_bohr_magnetons": 0.0, "start_made_by": "relaxation in the learned potential PET-OMat", "start_angstrom": {"symbols": ["Rh", "Rh", "Rh", "Rh", "Rh", "Rh", "Rh", "Rh", "Rh", "Rh", "Rh", "Rh", "Rh", "Rh", "Rh", "Rh", "Rh", "Rh", "Rh", "Rh", "Rh", "Rh", "Rh", "Rh", "Rh", "Rh", "Rh", "Rh", "Rh", "Rh", "Rh", "Rh", "Rh", "Rh", "Rh", "Rh", "Rh", "Rh", "Rh", "Rh", "Rh", "Rh", "Rh", "Rh", "Rh", "Rh", "Rh", "Rh", "Rh", "Rh", "Rh", "Rh", "Rh", "Rh", "Rh", "Rh", "Rh", "Rh", "Rh", "Rh", "Rh", "Rh", "Rh", "Rh", "Rh", "Rh", "Rh", "Rh", "Rh", "Rh", "Rh", "Rh", "Rh", "Rh", "P", "Rh", "Rh", "Rh", "Rh", "Rh", "Rh", "Rh", "Rh", "Rh", "Rh", "Rh", "Rh", "Rh", "Rh", "Rh", "Rh", "Rh", "Rh", "Rh", "Rh", "Rh", "Rh", "Rh", "Rh", "Rh"], "cell": [[8.060381, -2.686794, 0.0], [2.686794, 8.060381, 0.0], [0.0, 0.0, 19.503282]], "positions": [[8.01561, 2.701031, 15.806062], [2.583633, 2.708589, 15.773409], [2.592341, 5.368473, 15.798568], [8.008622, -2.67141, 15.549389], [7.977834, 0.056544, 15.781891], [9.325685, 4.059052, 17.620532], [3.946066, 4.043408, 17.608597], [6.62753, 1.374173, 17.616083], [1.250623, 1.36955, 17.616331], [1.253883, 4.051674, 17.657005], [-0.106779, 0.028419, 0.019347], [7.942725, 0.01227, 0.017563], [7.947777, 2.722552, 0.035765], [2.607414, 2.704952, 0.0302], [2.594855, 5.387881, 0.018992], [1.230437, 1.348332, 1.952784], [1.244238, 4.024543, 1.905132], [9.312593, 4.057258, 1.930073], [3.939159, 4.047266, 1.97538], [6.593002, 1.379167, 1.942066], [2.509781, 2.640107, 3.849768], [2.557093, 5.331163, 3.7533], [5.313078, 2.717264, 3.985017], [7.924342, 0.0612, 3.767445], [7.994325, 2.701895, 3.725918], [3.063055, 6.212335, 13.522532], [7.865469, -0.834049, 13.489446], [7.310579, 2.982991, 13.479744], [9.452339, 1.348753, 13.74492], [3.594481, 2.420612, 13.510292], [7.617155, 1.083445, 11.674637], [1.693176, 2.168735, 11.676164], [9.236927, 3.217428, 11.679542], [3.305808, 4.301392, 11.681709], [5.464536, 2.694396, 11.633655], [9.512363, 1.350064, 9.76319], [3.572296, 2.418634, 9.760962], [3.061283, 6.173656, 9.760138], [7.892204, -0.789612, 9.76107], [7.380505, 2.963619, 9.771911], [3.323212, 4.311596, 7.860736], [8.20538, -2.6878, 7.856495], [7.646537, 1.076699, 7.858564], [1.715956, 2.148256, 7.836468], [9.260351, 3.223775, 7.851452], [7.904391, -0.847998, 6.043642], [7.327985, 2.984263, 6.061779], [9.47334, 1.354238, 5.832115], [3.661202, 2.443643, 6.053392], [3.112952, 6.216623, 5.989655], [2.640201, 0.015752, 15.815693], [7.95515, 5.391703, 15.774912], [5.278617, -0.009319, 15.79614], [5.324311, 2.698292, 15.547345], [5.289967, 5.429225, 15.778687], [3.9604, 1.372435, 17.619727], [6.631664, -1.329901, 17.60758], [3.934908, 6.750732, 17.619609], [6.617439, 4.043005, 17.611362], [3.93779, -1.332943, 17.65631], [5.278284, 2.726841, 0.024774], [5.263267, 5.372718, 0.026808], [2.576227, 0.039747, 0.007702], [7.981249, 5.380832, 0.020716], [5.291412, 0.037897, 0.022485], [6.586541, 4.072584, 1.971421], [3.923423, -1.323002, 1.883279], [3.924834, 1.376065, 1.954752], [6.606548, -1.324257, 1.936783], [3.909472, 6.755461, 1.926636], [7.938831, 5.401865, 3.790255], [5.206651, -0.001768, 3.780997], [7.969749, -2.690366, 3.960858], [5.258897, 5.654063, 3.878576], [2.620651, -0.00658, 3.456083], [5.74618, 0.842101, 13.519044], [5.185327, 4.54209, 13.484803], [1.93744, 0.298599, 13.490858], [4.083876, -1.337366, 13.743578], [8.968352, 5.100503, 13.5106], [4.939191, 6.465086, 11.679743], [7.077122, 4.859654, 11.665625], [3.856301, 0.541247, 11.683088], [5.992671, -1.073221, 11.680977], [8.155468, -2.686966, 11.643304], [4.13044, -1.32465, 9.760512], [8.965033, 5.113169, 9.759233], [5.738103, 0.786753, 9.765924], [5.195412, 4.596079, 9.767562], [1.998069, 0.277754, 9.753688], [6.019805, -1.079657, 7.856225], [5.488761, 2.678735, 7.918396], [4.956366, 6.492849, 7.81885], [7.087112, 4.853012, 7.879723], [3.850287, 0.538182, 7.820285], [5.213616, 4.523108, 6.069802], [2.056944, 0.334175, 5.605815], [4.160613, -1.373586, 5.877063], [9.001858, 5.083564, 6.036944], [5.781795, 0.840676, 6.02697]]}, "relaxed_by_dft_angstrom": {"symbols": ["Rh", "Rh", "Rh", "Rh", "Rh", "Rh", "Rh", "Rh", "Rh", "Rh", "Rh", "Rh", "Rh", "Rh", "Rh", "Rh", "Rh", "Rh", "Rh", "Rh", "Rh", "Rh", "Rh", "Rh", "Rh", "Rh", "Rh", "Rh", "Rh", "Rh", "Rh", "Rh", "Rh", "Rh", "Rh", "Rh", "Rh", "Rh", "Rh", "Rh", "Rh", "Rh", "Rh", "Rh", "Rh", "Rh", "Rh", "Rh", "Rh", "Rh", "Rh", "Rh", "Rh", "Rh", "Rh", "Rh", "Rh", "Rh", "Rh", "Rh", "Rh", "Rh", "Rh", "Rh", "Rh", "Rh", "Rh", "Rh", "Rh", "Rh", "Rh", "Rh", "Rh", "Rh", "P", "Rh", "Rh", "Rh", "Rh", "Rh", "Rh", "Rh", "Rh", "Rh", "Rh", "Rh", "Rh", "Rh", "Rh", "Rh", "Rh", "Rh", "Rh", "Rh", "Rh", "Rh", "Rh", "Rh", "Rh", "Rh"], "cell": [[8.060381, -2.686794, 0.0], [2.686794, 8.060381, 0.0], [0.0, 0.0, 19.503282]], "positions": [[8.001743, 2.701601, 15.808297], [2.574456, 2.706292, 15.767562], [2.576679, 5.370556, 15.799024], [7.995331, -2.669417, 15.556252], [7.956318, 0.059685, 15.778806], [9.317684, 4.057316, 17.618938], [3.933664, 4.041507, 17.609142], [6.613615, 1.378684, 17.616219], [1.237913, 1.371207, 17.614715], [1.239545, 4.049972, 17.652114], [-0.119222, 0.02761, 0.020474], [7.931986, 0.013435, 0.018875], [7.93884, 2.724693, 0.031476], [2.592497, 2.707215, 0.031142], [2.583838, 5.384717, 0.019252], [1.217068, 1.351617, 1.955899], [1.233637, 4.031963, 1.906623], [9.304254, 4.06178, 1.930336], [3.927397, 4.048407, 1.974282], [6.586561, 1.383227, 1.939169], [2.506889, 2.65499, 3.843139], [2.543674, 5.341593, 3.754634], [5.298477, 2.711636, 3.978436], [7.911157, 0.062741, 3.770029], [7.980293, 2.702497, 3.724411], [3.0797, 6.20784, 13.530061], [7.880859, -0.834235, 13.487162], [7.323547, 2.982555, 13.474639], [9.463562, 1.350206, 13.736751], [3.603723, 2.424057, 13.511951], [7.627912, 1.082127, 11.674448], [1.705913, 2.167895, 11.673382], [9.248818, 3.215829, 11.680324], [3.316707, 4.30122, 11.680404], [5.474697, 2.695558, 11.634066], [9.525261, 1.34835, 9.759403], [3.583384, 2.416262, 9.760194], [3.071497, 6.175621, 9.759222], [7.90102, -0.793936, 9.757769], [7.391343, 2.963517, 9.77369], [3.338143, 4.307959, 7.862835], [8.22147, -2.689918, 7.847472], [7.654659, 1.079189, 7.863699], [1.722813, 2.143891, 7.833049], [9.270879, 3.223529, 7.853239], [7.910573, -0.837704, 6.047701], [7.344309, 2.979089, 6.067844], [9.484193, 1.349013, 5.842442], [3.662992, 2.440871, 6.048985], [3.122178, 6.199871, 5.993159], [2.624772, 0.016791, 15.820713], [7.947673, 5.392498, 15.769844], [5.263291, -0.003843, 15.80096], [5.31411, 2.701516, 15.553524], [5.273109, 5.431722, 15.776475], [3.947316, 1.375064, 17.623967], [6.621221, -1.329555, 17.607798], [3.924029, 6.749593, 17.622866], [6.608353, 4.048361, 17.608257], [3.926591, -1.329754, 17.654888], [5.265412, 2.728422, 0.031067], [5.255147, 5.37167, 0.024975], [2.565715, 0.042417, 0.008776], [7.971281, 5.380157, 0.016253], [5.281576, 0.039245, 0.023041], [6.576961, 4.073618, 1.972805], [3.913187, -1.330701, 1.882941], [3.918304, 1.374793, 1.95494], [6.593698, -1.328119, 1.936131], [3.898345, 6.762153, 1.924152], [7.926077, 5.403571, 3.800389], [5.198277, 0.002505, 3.779896], [7.948845, -2.684945, 3.962366], [5.231806, 5.669825, 3.892086], [2.621358, -0.01903, 3.439111], [5.764726, 0.837808, 13.527621], [5.202927, 4.540755, 13.48395], [1.953828, 0.298756, 13.489151], [4.099381, -1.340248, 13.736972], [8.977136, 5.098842, 13.513701], [4.949675, 6.46376, 11.680152], [7.088466, 4.858564, 11.663355], [3.868449, 0.539696, 11.685901], [6.002899, -1.073429, 11.681979], [8.166729, -2.687246, 11.64769], [4.141593, -1.325801, 9.757472], [8.974424, 5.111908, 9.760864], [5.750663, 0.784515, 9.771072], [5.204725, 4.594459, 9.766903], [2.008496, 0.277956, 9.758087], [6.026981, -1.08127, 7.857457], [5.494107, 2.675505, 7.914939], [4.967482, 6.493065, 7.819364], [7.094648, 4.851666, 7.878661], [3.86644, 0.537278, 7.821616], [5.23248, 4.515265, 6.069287], [2.069545, 0.324452, 5.591947], [4.177212, -1.379133, 5.884132], [9.018907, 5.085048, 6.03741], [5.799158, 0.839694, 6.017888]]}}], "run_times": ["r²SCAN equation of state in the DFT code (1 atoms): 7 s on 16 vCPUs (AMD EPYC).", "vibrations with the learned potential PET-OMat (108 atoms): 112 s on 16 vCPUs (AMD EPYC).", "search for sites, and vibrations, with the learned potential PET-OMat, 4 runs (88 to 108 atoms): 107 to 334 s each on 16 vCPUs (AMD EPYC).", "r²SCAN relaxation, 12 runs (88 to 108 atoms): 40 to 736 s each on 16 vCPUs (AMD EPYC, Intel Xeon).", "search for the boundary's structure with the learned potential PET-OMat, 3 runs (88 to 100 atoms): 59 to 96 s each on 16 vCPUs (AMD EPYC)."]}